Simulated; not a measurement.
{"material": "C in hcp Co at 500 K", "family": "solutes at the grain boundaries of liners, plugs and other chip metals", "design": {"metal": "hcp Co", "solute": "C", "kelvin": 500}, "subject": "A solute's segregation to high-angle grain boundaries of a metal", "method": "The DFT code: r²SCAN with PAW at 420 eV and Gaussian smearing of 0.2 eV, extrapolated to none, with spin where the host is Co, and a starting spin on solutes that may keep one. One solute lies in a crystal of 96 to 128 atoms, or at one of three high-angle boundaries in a periodic bicrystal of 80 to 112. The learned potential PET-OMat (or PET-MAD, for Ti, and for O and F in Co, Mo and W) picks up to four sites at each, and DFT relaxes them. The boundaries' widths, the harmonic vibrations and the thermal expansion come from such a potential. White and Coghlan's isotherm combines the sites. Each energy is corrected, from DFT's stress, for the strain that the cell would release if the grain could swell or the boundary widen. The boundary's stiffness is the potential's.", "check_against_measurements": {"summary": "No usable free energy of one solute was found measured in any of these metals, so the checks are on others. On fourteen pairs in Cu, Ni, Al, Pt and Nb, the change between two solutes was 0.28 eV off, against 0.46 for predicting no change, and on ten in Fe it was 0.55 against 0.35, mostly since P and S were 1.1 and 0.7 eV too strong, with nearly every large change in the right direction. The measured values were about 0.6 of ours, so the error grows with the strength. Four pairs in hcp metals were checked, which is too few for a verdict. Ca and Y in Mg (−0.37 and −0.25 eV) were near the −0.32 and −0.27 that we derived from single boundaries' profiles (Mouhib 2024, whose own value from the peak is about −0.16, and Robson 2016). Co and Cr in Zr were too strong by 1.2 and 0.5 eV, against tracer diffusion's −0.07 and 0 (Corvalán Moya 2007), and the cause is unchecked. In an as-grown Ru film, which needn't be at equilibrium, one impurity that segregates in our calculation wasn't enriched at the boundaries (Wang and co-workers). Nothing checks the deepest site or the added volume, and the clean boundaries' energies, which the reports print, failed a check against hot metals, by threefold in W and Mo.", "properties": {"free energy of segregation to the boundaries": {"bar": "unchecked", "least_change_taken_as_resolved": "0.7 eV"}}, "failed": {"a clean boundary's energy": "an error in a change of 0.60 in the logarithm, against a bar of 0.30 and 0.50 for predicting no change"}}, "limits": "Three ordered boundaries stand for a polycrystal's. The sites fill independently, so solutes neither attract nor repel one another, beyond their own images 5 to 10 Å away. Whether the solute would dissolve or precipitate isn't tested. A site is set aside if the boundary rebuilds around it and stays so without the solute. In the small cell one grain can slide about 1 Å towards a solute. Such sites are kept, and their number is rough. A solute with no preference comes out near −0.05 eV, since the sites that are counted can make several monolayers. The boundaries in Ti, hcp Co and Au include twins or other boundaries of low energy, since some that are more general rebuild in the potential. r²SCAN in the DFT code gives hcp Co a fault of −75 mJ/m², against a measured 27 (Korner 1983), and magnetises Pd, which is held nonmagnetic here. The causes are unchecked. A solute with spin starts from one state in each cell, and no lower one is sought. In test cells of non-magnetic metals, of which only Cu's had a grain boundary, other starts lowered none by more than 0.13 eV, except Co in Au (0.7 eV). At the twist boundaries of Ti and hcp Co, the k-mesh lacks some of the cell's symmetry along its long axis, which the DFT code may warn of. The effect wasn't measured.", "values": [{"property": "volume that one dissolved atom adds", "value": 7.041, "unit": "Å³"}, {"property": "free energy of segregation to the boundaries", "value": -0.443, "unit": "eV"}, {"property": "segregation energy at the deepest site that was calculated", "value": -0.658, "unit": "eV"}], "free_energy_of_segregation_eV_by_kelvin": {"400": -0.489, "500": -0.443, "600": -0.398, "700": -0.355, "800": -0.317, "900": -0.285}, "report": "Co is hcp here, with a = 2.471 Å, c = 4.017 Å and a bulk modulus of 233 GPa, and is ferromagnetic, with 1.88 µB an atom.\nIn the grain, C (interstitial, 6 neighbours at 1.84 Å and the next at 3.06) changes the volume by +7.04 Å³, or +66% of one Co atom's. The learned potential PET-OMat relaxed that cell, and r²SCAN relaxed it further.\nThe energy to move one C from the grain to each site, without vibrations, so that a negative one attracts it. The learned potential PET-OMat picked and first relaxed these sites, and r²SCAN in the DFT code relaxed them further wherever its forces asked for that. A site's number names a place in that clean boundary, and is the same for every solute in this metal. Its count can take in other sites that are nearly alike.\n  (11-22) twin, clean 0.46 J/m² at 0 K:\n    -0.66 eV, counted as 9.9 sites/nm² (interstitial, 6 neighbours at 1.92–1.94 Å and the next at 2.40)\n    -0.07 eV, counted as 19.8 sites/nm² (interstitial, 6 neighbours at 1.84–1.87 Å and the next at 3.03)\n  (10-13) twin, clean 0.31 J/m² at 0 K:\n    -0.66 eV, counted as 5.3 sites/nm² (interstitial, with like sites only 2.47 Å apart, 6 neighbours at 1.93–1.95 Å and the next at 2.36)\n  Σ7(0001) twist, clean 0.39 J/m² at 0 K:\n    +0.01 eV, counted as 2.7 sites/nm² (interstitial, with the grains slid, 6 neighbours at 1.88–1.89 Å and the next at 3.04, -0.2 µB)\n    +0.12 eV, counted as 16.2 sites/nm² (interstitial, with like sites only 2.48 Å apart, 6 neighbours at 1.84–1.88 Å and the next at 3.00)\n    +0.21 eV, counted as 8.1 sites/nm² (interstitial, with like sites only 2.38 Å apart, 6 neighbours at 1.86–1.90 Å and the next at 3.01)\n    Sites set aside, since the metal stayed rebuilt in the potential once the solute was gone: 1.\nTo the three boundaries together, at 500 K and a quarter of a monolayer, the free energy of segregation is -0.44 eV. It would be -0.50 without the vibrations and thermal expansion, which are the learned potential's, on the structures that it relaxed.\nThe isotherm gives every solute a lone atom's energy, even on neighbouring sites. If only every second one could fill where like sites are marked as close, and no site but those listed, the free energy would be -0.11 eV.", "cells": [{"cell": "clean grain", "dft_version": "0.2.0", "k_mesh": [7, 7, 5], "energy_eV": -492626.2541884353, "stress_GPa": [[-0.0817, 0.0, -0.0], [0.0, -0.0817, -0.0], [-0.0, -0.0, -0.3744]], "total_site_moment_bohr_magnetons": 180.86, "start_made_by": "the ideal lattice", "start_angstrom": {"symbols": ["Co", "Co", "Co", "Co", "Co", "Co", "Co", "Co", "Co", "Co", "Co", "Co", "Co", "Co", "Co", "Co", "Co", "Co", "Co", "Co", "Co", "Co", "Co", "Co", "Co", "Co", "Co", "Co", "Co", "Co", "Co", "Co", "Co", "Co", "Co", "Co", "Co", "Co", "Co", "Co", "Co", "Co", "Co", "Co", "Co", "Co", "Co", "Co", "Co", "Co", "Co", "Co", "Co", "Co", "Co", "Co", "Co", "Co", "Co", "Co", "Co", "Co", "Co", "Co", "Co", "Co", "Co", "Co", "Co", "Co", "Co", "Co", "Co", "Co", "Co", "Co", "Co", "Co", "Co", "Co", "Co", "Co", "Co", "Co", "Co", "Co", "Co", "Co", "Co", "Co", "Co", "Co", "Co", "Co", "Co", "Co"], "cell": [[9.8848, 0.0, 0.0], [-4.9424, 8.560488, 0.0], [0.0, 0.0, 12.0507]], "positions": [[0.0, 0.0, 0.0], [0.0, 1.426748, 2.00845], [0.0, 0.0, 4.0169], [0.0, 1.426748, 6.02535], [0.0, 0.0, 8.0338], [0.0, 1.426748, 10.04225], [-1.2356, 2.140122, 0.0], [-1.2356, 3.56687, 2.00845], [-1.2356, 2.140122, 4.0169], [-1.2356, 3.56687, 6.02535], [-1.2356, 2.140122, 8.0338], [-1.2356, 3.56687, 10.04225], [-2.4712, 4.280244, 0.0], [-2.4712, 5.706992, 2.00845], [-2.4712, 4.280244, 4.0169], [-2.4712, 5.706992, 6.02535], [-2.4712, 4.280244, 8.0338], [-2.4712, 5.706992, 10.04225], [-3.7068, 6.420366, 0.0], [-3.7068, 7.847114, 2.00845], [-3.7068, 6.420366, 4.0169], [-3.7068, 7.847114, 6.02535], [-3.7068, 6.420366, 8.0338], [-3.7068, 7.847114, 10.04225], [2.4712, 0.0, 0.0], [2.4712, 1.426748, 2.00845], [2.4712, 0.0, 4.0169], [2.4712, 1.426748, 6.02535], [2.4712, 0.0, 8.0338], [2.4712, 1.426748, 10.04225], [1.2356, 2.140122, 0.0], [1.2356, 3.56687, 2.00845], [1.2356, 2.140122, 4.0169], [1.2356, 3.56687, 6.02535], [1.2356, 2.140122, 8.0338], [1.2356, 3.56687, 10.04225], [0.0, 4.280244, 0.0], [0.0, 5.706992, 2.00845], [0.0, 4.280244, 4.0169], [0.0, 5.706992, 6.02535], [0.0, 4.280244, 8.0338], [0.0, 5.706992, 10.04225], [-1.2356, 6.420366, 0.0], [-1.2356, 7.847114, 2.00845], [-1.2356, 6.420366, 4.0169], [-1.2356, 7.847114, 6.02535], [-1.2356, 6.420366, 8.0338], [-1.2356, 7.847114, 10.04225], [4.9424, 0.0, 0.0], [4.9424, 1.426748, 2.00845], [4.9424, 0.0, 4.0169], [4.9424, 1.426748, 6.02535], [4.9424, 0.0, 8.0338], [4.9424, 1.426748, 10.04225], [3.7068, 2.140122, 0.0], [3.7068, 3.56687, 2.00845], [3.7068, 2.140122, 4.0169], [3.7068, 3.56687, 6.02535], [3.7068, 2.140122, 8.0338], [3.7068, 3.56687, 10.04225], [2.4712, 4.280244, 0.0], [2.4712, 5.706992, 2.00845], [2.4712, 4.280244, 4.0169], [2.4712, 5.706992, 6.02535], [2.4712, 4.280244, 8.0338], [2.4712, 5.706992, 10.04225], [1.2356, 6.420366, 0.0], [1.2356, 7.847114, 2.00845], [1.2356, 6.420366, 4.0169], [1.2356, 7.847114, 6.02535], [1.2356, 6.420366, 8.0338], [1.2356, 7.847114, 10.04225], [7.4136, 0.0, 0.0], [7.4136, 1.426748, 2.00845], [7.4136, 0.0, 4.0169], [7.4136, 1.426748, 6.02535], [7.4136, 0.0, 8.0338], [7.4136, 1.426748, 10.04225], [6.178, 2.140122, 0.0], [6.178, 3.56687, 2.00845], [6.178, 2.140122, 4.0169], [6.178, 3.56687, 6.02535], [6.178, 2.140122, 8.0338], [6.178, 3.56687, 10.04225], [4.9424, 4.280244, 0.0], [4.9424, 5.706992, 2.00845], [4.9424, 4.280244, 4.0169], [4.9424, 5.706992, 6.02535], [4.9424, 4.280244, 8.0338], [4.9424, 5.706992, 10.04225], [3.7068, 6.420366, 0.0], [3.7068, 7.847114, 2.00845], [3.7068, 6.420366, 4.0169], [3.7068, 7.847114, 6.02535], [3.7068, 6.420366, 8.0338], [3.7068, 7.847114, 10.04225]]}, "relaxed_by_dft_angstrom": {"symbols": ["Co", "Co", "Co", "Co", "Co", "Co", "Co", "Co", "Co", "Co", "Co", "Co", "Co", "Co", "Co", "Co", "Co", "Co", "Co", "Co", "Co", "Co", "Co", "Co", "Co", "Co", "Co", "Co", "Co", "Co", "Co", "Co", "Co", "Co", "Co", "Co", "Co", "Co", "Co", "Co", "Co", "Co", "Co", "Co", "Co", "Co", "Co", "Co", "Co", "Co", "Co", "Co", "Co", "Co", "Co", "Co", "Co", "Co", "Co", "Co", "Co", "Co", "Co", "Co", "Co", "Co", "Co", "Co", "Co", "Co", "Co", "Co", "Co", "Co", "Co", "Co", "Co", "Co", "Co", "Co", "Co", "Co", "Co", "Co", "Co", "Co", "Co", "Co", "Co", "Co", "Co", "Co", "Co", "Co", "Co", "Co"], "cell": [[9.8848, 0.0, 0.0], [-4.9424, 8.560488, 0.0], [0.0, 0.0, 12.0507]], "positions": [[-0.0, 0.0, -0.0], [-0.0, 1.426748, 2.00845], [-0.0, 0.0, 4.0169], [-0.0, 1.426748, 6.02535], [-0.0, 0.0, 8.0338], [-0.0, 1.426748, 10.04225], [-1.2356, 2.140122, -0.0], [-1.2356, 3.56687, 2.00845], [-1.2356, 2.140122, 4.0169], [-1.2356, 3.56687, 6.02535], [-1.2356, 2.140122, 8.0338], [-1.2356, 3.56687, 10.04225], [-2.4712, 4.280244, -0.0], [-2.4712, 5.706992, 2.00845], [-2.4712, 4.280244, 4.0169], [-2.4712, 5.706992, 6.02535], [-2.4712, 4.280244, 8.0338], [-2.4712, 5.706992, 10.04225], [-3.7068, 6.420366, -0.0], [-3.7068, 7.847114, 2.00845], [-3.7068, 6.420366, 4.0169], [-3.7068, 7.847114, 6.02535], [-3.7068, 6.420366, 8.0338], [-3.7068, 7.847114, 10.04225], [2.4712, 0.0, -0.0], [2.4712, 1.426748, 2.00845], [2.4712, 0.0, 4.0169], [2.4712, 1.426748, 6.02535], [2.4712, 0.0, 8.0338], [2.4712, 1.426748, 10.04225], [1.2356, 2.140122, -0.0], [1.2356, 3.56687, 2.00845], [1.2356, 2.140122, 4.0169], [1.2356, 3.56687, 6.02535], [1.2356, 2.140122, 8.0338], [1.2356, 3.56687, 10.04225], [-0.0, 4.280244, -0.0], [-0.0, 5.706992, 2.00845], [-0.0, 4.280244, 4.0169], [-0.0, 5.706992, 6.02535], [-0.0, 4.280244, 8.0338], [-0.0, 5.706992, 10.04225], [-1.2356, 6.420366, -0.0], [-1.2356, 7.847114, 2.00845], [-1.2356, 6.420366, 4.0169], [-1.2356, 7.847114, 6.02535], [-1.2356, 6.420366, 8.0338], [-1.2356, 7.847114, 10.04225], [4.9424, 0.0, -0.0], [4.9424, 1.426748, 2.00845], [4.9424, 0.0, 4.0169], [4.9424, 1.426748, 6.02535], [4.9424, 0.0, 8.0338], [4.9424, 1.426748, 10.04225], [3.7068, 2.140122, -0.0], [3.7068, 3.56687, 2.00845], [3.7068, 2.140122, 4.0169], [3.7068, 3.56687, 6.02535], [3.7068, 2.140122, 8.0338], [3.7068, 3.56687, 10.04225], [2.4712, 4.280244, -0.0], [2.4712, 5.706992, 2.00845], [2.4712, 4.280244, 4.0169], [2.4712, 5.706992, 6.02535], [2.4712, 4.280244, 8.0338], [2.4712, 5.706992, 10.04225], [1.2356, 6.420366, -0.0], [1.2356, 7.847114, 2.00845], [1.2356, 6.420366, 4.0169], [1.2356, 7.847114, 6.02535], [1.2356, 6.420366, 8.0338], [1.2356, 7.847114, 10.04225], [7.4136, 0.0, -0.0], [7.4136, 1.426748, 2.00845], [7.4136, 0.0, 4.0169], [7.4136, 1.426748, 6.02535], [7.4136, 0.0, 8.0338], [7.4136, 1.426748, 10.04225], [6.178, 2.140122, -0.0], [6.178, 3.56687, 2.00845], [6.178, 2.140122, 4.0169], [6.178, 3.56687, 6.02535], [6.178, 2.140122, 8.0338], [6.178, 3.56687, 10.04225], [4.9424, 4.280244, -0.0], [4.9424, 5.706992, 2.00845], [4.9424, 4.280244, 4.0169], [4.9424, 5.706992, 6.02535], [4.9424, 4.280244, 8.0338], [4.9424, 5.706992, 10.04225], [3.7068, 6.420366, -0.0], [3.7068, 7.847114, 2.00845], [3.7068, 6.420366, 4.0169], [3.7068, 7.847114, 6.02535], [3.7068, 6.420366, 8.0338], [3.7068, 7.847114, 10.04225]]}}, {"cell": "grain with one C", "site": "interstitial, 6 neighbours at 1.84 Å and the next at 3.06", "energy_from_the_grain_eV": 0.0, "dft_version": "0.2.0", "k_mesh": [7, 7, 5], "energy_eV": -492876.7057339546, "stress_GPa": [[-1.8115, -0.0, -0.0], [-0.0, -1.8115, -0.0], [-0.0, -0.0, -1.7332]], "total_site_moment_bohr_magnetons": 178.88, "start_made_by": "relaxation in the learned potential PET-OMat", "start_angstrom": {"symbols": ["Co", "Co", "Co", "Co", "Co", "Co", "Co", "Co", "Co", "Co", "Co", "Co", "Co", "Co", "Co", "Co", "Co", "Co", "Co", "Co", "Co", "Co", "Co", "Co", "Co", "Co", "Co", "Co", "Co", "Co", "Co", "Co", "Co", "Co", "Co", "Co", "Co", "Co", "Co", "Co", "Co", "Co", "Co", "Co", "Co", "Co", "Co", "Co", "Co", "Co", "Co", "Co", "Co", "Co", "Co", "Co", "Co", "Co", "Co", "Co", "Co", "Co", "Co", "Co", "Co", "Co", "Co", "Co", "Co", "Co", "Co", "Co", "Co", "Co", "Co", "Co", "Co", "Co", "Co", "Co", "Co", "Co", "Co", "Co", "Co", "Co", "Co", "Co", "Co", "Co", "Co", "Co", "Co", "Co", "Co", "Co", "C"], "cell": [[9.8848, 0.0, 0.0], [-4.9424, 8.560488, 0.0], [0.0, 0.0, 12.0507]], "positions": [[-0.061974, -0.032165, -0.058739], [-0.061974, 1.466692, 2.076701], [-0.008298, -0.001175, 4.048965], [-0.002268, 1.43222, 6.038368], [-0.002268, 0.002307, 8.030294], [-0.008298, 1.435702, 10.019697], [-1.258338, 2.157413, -0.006145], [-1.239691, 3.57536, 2.015198], [-1.249852, 2.152513, 4.050444], [-1.23591, 3.574325, 6.036058], [-1.238981, 2.146237, 8.037814], [-1.234006, 3.573062, 10.044526], [-2.471119, 4.283907, 0.004058], [-2.469024, 5.704628, 2.015198], [-2.471234, 4.28384, 4.026266], [-2.468031, 5.70842, 6.036058], [-2.472269, 4.283243, 8.041165], [-2.468173, 5.7107, 10.044526], [-3.706326, 6.397453, -0.006145], [-3.706326, 7.778895, 2.076701], [-3.706326, 6.407252, 4.050444], [-3.706326, 7.847838, 6.038368], [-3.706326, 6.419804, 8.037814], [-3.706326, 7.840874, 10.019697], [2.534122, -0.032165, -0.058739], [2.534122, 1.466692, 2.076701], [2.480446, -0.001175, 4.048965], [2.474415, 1.43222, 6.038368], [2.474415, 0.002307, 8.030294], [2.480446, 1.435702, 10.019697], [1.236074, 2.21612, -0.058739], [1.236074, 3.597562, 2.024107], [1.236074, 2.154141, 4.048965], [1.236074, 3.575211, 6.030848], [1.236074, 2.147177, 8.030294], [1.236074, 3.587763, 10.018217], [-0.001228, 4.290387, 0.002764], [0.000866, 5.711108, 2.013903], [-0.00208, 4.284315, 4.024135], [0.002017, 5.711773, 6.027497], [-0.002222, 4.286595, 8.032603], [0.000982, 5.711175, 10.042395], [-1.230561, 6.419655, 0.002764], [-1.211915, 7.837602, 2.024107], [-1.236246, 6.421953, 4.024135], [-1.231271, 7.848778, 6.030848], [-1.234342, 6.42069, 8.032603], [-1.2204, 7.842502, 10.018217], [4.94914, 0.002237, 0.002764], [4.94914, 1.432291, 2.015198], [4.944308, 0.00601, 4.024135], [4.946353, 1.429534, 6.036058], [4.946353, 0.004993, 8.032603], [4.944308, 1.428517, 10.044526], [3.730485, 2.157413, -0.006145], [3.711839, 3.57536, 2.015198], [3.722, 2.152513, 4.050444], [3.708058, 3.574325, 6.036058], [3.711129, 2.146237, 8.037814], [3.706154, 3.573062, 10.044526], [2.473376, 4.290387, 0.002764], [2.471281, 5.711108, 2.013903], [2.474227, 4.284315, 4.024135], [2.470131, 5.711773, 6.027497], [2.474369, 4.286595, 8.032603], [2.471166, 5.711175, 10.042395], [1.236074, 6.424256, 0.002121], [1.236074, 7.85055, 2.013903], [1.236074, 6.424256, 4.021309], [1.236074, 7.849222, 6.027497], [1.236074, 6.424256, 8.035625], [1.236074, 7.850417, 10.042395], [7.407808, 0.002237, 0.002764], [7.407808, 1.432291, 2.015198], [7.41264, 0.00601, 4.024135], [7.410594, 1.429534, 6.036058], [7.410594, 0.004993, 8.032603], [7.41264, 1.428517, 10.044526], [6.178474, 2.144465, 0.004058], [6.178474, 3.57076, 2.015841], [6.178474, 2.144598, 4.026266], [6.178474, 3.57076, 6.033037], [6.178474, 2.145794, 8.041165], [6.178474, 3.57076, 10.047353], [4.943266, 4.283907, 0.004058], [4.941172, 5.704628, 2.015198], [4.943382, 4.28384, 4.026266], [4.940178, 5.70842, 6.036058], [4.944417, 4.283243, 8.041165], [4.94032, 5.7107, 10.044526], [3.702709, 6.419655, 0.002764], [3.684062, 7.837602, 2.024107], [3.708394, 6.421953, 4.024135], [3.703419, 7.848778, 6.030848], [3.70649, 6.42069, 8.032603], [3.692548, 7.842502, 10.018217], [1.236074, 0.717264, 1.008981]]}, "relaxed_by_dft_angstrom": {"symbols": ["Co", "Co", "Co", "Co", "Co", "Co", "Co", "Co", "Co", "Co", "Co", "Co", "Co", "Co", "Co", "Co", "Co", "Co", "Co", "Co", "Co", "Co", "Co", "Co", "Co", "Co", "Co", "Co", "Co", "Co", "Co", "Co", "Co", "Co", "Co", "Co", "Co", "Co", "Co", "Co", "Co", "Co", "Co", "Co", "Co", "Co", "Co", "Co", "Co", "Co", "Co", "Co", "Co", "Co", "Co", "Co", "Co", "Co", "Co", "Co", "Co", "Co", "Co", "Co", "Co", "Co", "Co", "Co", "Co", "Co", "Co", "Co", "Co", "Co", "Co", "Co", "Co", "Co", "Co", "Co", "Co", "Co", "Co", "Co", "Co", "Co", "Co", "Co", "Co", "Co", "Co", "Co", "Co", "Co", "Co", "Co", "C"], "cell": [[9.8848, 0.0, 0.0], [-4.9424, 8.560488, 0.0], [0.0, 0.0, 12.0507]], "positions": [[-0.064819, -0.033807, -0.057025], [-0.064819, 1.468335, 2.074987], [-0.010589, -0.002497, 4.040916], [-0.001481, 1.431767, 6.042147], [-0.001481, 0.002761, 8.026515], [-0.010589, 1.437025, 10.027745], [-1.262665, 2.159911, -0.005195], [-1.244071, 3.579445, 2.017329], [-1.250956, 2.153151, 4.037583], [-1.234562, 3.574412, 6.034805], [-1.238603, 2.146019, 8.040516], [-1.235677, 3.57417, 10.045421], [-2.472132, 4.283322, 0.001932], [-2.467677, 5.698792, 2.017329], [-2.47148, 4.283698, 4.025717], [-2.467281, 5.709544, 6.034805], [-2.472715, 4.282985, 8.041077], [-2.468048, 5.708699, 10.045421], [-3.706326, 6.392457, -0.005195], [-3.706326, 7.77561, 2.074987], [-3.706326, 6.405976, 4.037583], [-3.706326, 7.848746, 6.042147], [-3.706326, 6.420241, 8.040516], [-3.706326, 7.838229, 10.027745], [2.536967, -0.033807, -0.057025], [2.536967, 1.468335, 2.074987], [2.482737, -0.002497, 4.040916], [2.473629, 1.431767, 6.042147], [2.473629, 0.002761, 8.026515], [2.482737, 1.437025, 10.027745], [1.236074, 2.219406, -0.057025], [1.236074, 3.602559, 2.023156], [1.236074, 2.156786, 4.040916], [1.236074, 3.574774, 6.028146], [1.236074, 2.146269, 8.026515], [1.236074, 3.589039, 10.031078], [-0.002575, 4.296223, 0.000633], [0.00188, 5.711693, 2.01603], [-0.002204, 4.286316, 4.023241], [0.002463, 5.71203, 6.027585], [-0.002971, 4.285471, 8.033857], [0.001228, 5.711317, 10.042945], [-1.226181, 6.41557, 0.000633], [-1.207587, 7.835104, 2.023156], [-1.234575, 6.420845, 4.023241], [-1.231649, 7.848996, 6.028146], [-1.23569, 6.420604, 8.033857], [-1.219296, 7.841864, 10.031078], [4.954868, 0.000485, 0.000633], [4.954868, 1.434042, 2.017329], [4.946103, 0.005118, 4.023241], [4.945754, 1.428323, 6.034805], [4.945754, 0.006204, 8.033857], [4.946103, 1.429409, 10.045421], [3.734813, 2.159911, -0.005195], [3.716219, 3.579445, 2.017329], [3.723104, 2.153151, 4.037583], [3.70671, 3.574412, 6.034805], [3.710751, 2.146019, 8.040516], [3.707825, 3.57417, 10.045421], [2.474723, 4.296223, 0.000633], [2.470268, 5.711693, 2.01603], [2.474352, 4.286316, 4.023241], [2.469685, 5.71203, 6.027585], [2.475119, 4.285471, 8.033857], [2.47092, 5.711317, 10.042945], [1.236074, 6.424256, 0.002666], [1.236074, 7.84938, 2.01603], [1.236074, 6.424256, 4.023816], [1.236074, 7.848707, 6.027585], [1.236074, 6.424256, 8.034036], [1.236074, 7.850133, 10.042945], [7.40208, 0.000485, 0.000633], [7.40208, 1.434042, 2.017329], [7.410845, 0.005118, 4.023241], [7.411193, 1.428323, 6.034805], [7.411193, 0.006204, 8.033857], [7.410845, 1.429409, 10.045421], [6.178474, 2.145635, 0.001932], [6.178474, 3.57076, 2.015295], [6.178474, 2.144883, 4.025717], [6.178474, 3.57076, 6.034626], [6.178474, 2.146308, 8.041077], [6.178474, 3.57076, 10.044846], [4.94428, 4.283322, 0.001932], [4.939825, 5.698792, 2.017329], [4.943628, 4.283698, 4.025717], [4.939429, 5.709544, 6.034805], [4.944863, 4.282985, 8.041077], [4.940196, 5.708699, 10.045421], [3.698329, 6.41557, 0.000633], [3.679735, 7.835104, 2.023156], [3.706723, 6.420845, 4.023241], [3.703797, 7.848996, 6.028146], [3.707838, 6.420604, 8.033857], [3.691444, 7.841864, 10.031078], [1.236074, 0.717264, 1.008981]]}}, {"cell": "clean (11-22) twin boundary", "dft_version": "0.2.0", "k_mesh": [5, 5, 2], "energy_eV": -410519.5424346271, "stress_GPa": [[1.3604, -0.0, -0.0], [-0.0, 0.4799, -0.1752], [-0.0, -0.1752, 0.0908]], "total_site_moment_bohr_magnetons": 152.52, "start_made_by": "relaxation in the learned potential PET-OMat", "start_angstrom": {"symbols": ["Co", "Co", "Co", "Co", "Co", "Co", "Co", "Co", "Co", "Co", "Co", "Co", "Co", "Co", "Co", "Co", "Co", "Co", "Co", "Co", "Co", "Co", "Co", "Co", "Co", "Co", "Co", "Co", "Co", "Co", "Co", "Co", "Co", "Co", "Co", "Co", "Co", "Co", "Co", "Co", "Co", "Co", "Co", "Co", "Co", "Co", "Co", "Co", "Co", "Co", "Co", "Co", "Co", "Co", "Co", "Co", "Co", "Co", "Co", "Co", "Co", "Co", "Co", "Co", "Co", "Co", "Co", "Co", "Co", "Co", "Co", "Co", "Co", "Co", "Co", "Co", "Co", "Co", "Co", "Co"], "cell": [[4.280244, 4.716176, -0.0], [-4.280244, 4.716176, -0.0], [0.0, 0.786029, 21.322806]], "positions": [[0.723944, 2.575243, 16.57412], [1.429356, 4.933331, 16.57412], [-1.423323, 6.639956, 17.659697], [-0.703622, 8.998044, 17.659697], [-3.556902, 5.983425, 18.693677], [1.429957, 3.625337, 18.693677], [2.86173, 5.321001, 19.757704], [-0.70843, 7.679089, 19.757704], [0.722395, 4.665199, 20.803039], [-2.849339, 7.023287, 20.803039], [2.862517, 3.218918, 0.538792], [-0.709217, 5.577006, 0.538792], [0.721608, 2.563116, 1.584127], [-2.848552, 4.921204, 1.584127], [-1.41678, 6.616868, 2.648154], [3.570079, 4.25878, 2.648154], [0.716799, 1.244161, 3.682134], [1.4365, 3.602249, 3.682134], [-1.416178, 5.308874, 4.767712], [-0.710766, 7.666962, 4.767712], [3.580911, 5.60091, 15.579038], [-1.427612, 7.958998, 15.579038], [0.703545, 3.863299, 14.423604], [-2.830489, 6.221387, 14.423604], [-1.425213, 7.945922, 13.262714], [-0.701731, 5.587834, 13.262714], [0.724181, 2.568097, 12.275909], [1.429119, 4.926185, 12.275909], [-1.421159, 6.626844, 11.177672], [-0.705785, 8.984932, 11.177672], [0.718963, 1.257273, 10.164159], [1.434337, 3.615361, 10.164159], [-1.415941, 5.31602, 9.065922], [-0.711003, 7.674108, 9.065922], [0.714909, 4.65437, 8.079118], [1.438391, 2.296283, 8.079118], [2.843667, 4.020818, 6.918227], [-0.690367, 6.378906, 6.918227], [1.440789, 2.283207, 5.762793], [-3.567734, 4.641295, 5.762793], [0.723944, 7.291419, 16.57412], [-2.850888, 4.933331, 16.57412], [2.856921, 6.639956, 17.659697], [-0.703622, 4.281868, 17.659697], [0.723342, 5.983425, 18.693677], [1.429957, 8.341513, 18.693677], [-1.418514, 5.321001, 19.757704], [-0.70843, 2.962913, 19.757704], [0.722395, 9.381375, 20.803039], [1.430905, 7.023287, 20.803039], [-1.417727, 3.218918, 0.538792], [-0.709217, 0.86083, 0.538792], [0.721608, 7.279292, 1.584127], [1.431692, 4.921204, 1.584127], [-1.41678, 1.900692, 2.648154], [-0.710165, 4.25878, 2.648154], [0.716799, 5.960337, 3.682134], [-2.843743, 3.602249, 3.682134], [2.864065, 5.308874, 4.767712], [-0.710766, 2.950786, 4.767712], [-0.699333, 5.60091, 15.579038], [-1.427612, 3.242822, 15.579038], [0.703545, 8.579475, 14.423604], [1.449755, 6.221387, 14.423604], [-1.425213, 3.229747, 13.262714], [3.578513, 5.587834, 13.262714], [0.724181, 7.284273, 12.275909], [-2.851125, 4.926185, 12.275909], [2.859085, 6.626844, 11.177672], [-0.705785, 4.268756, 11.177672], [0.718963, 5.973449, 10.164159], [-2.845907, 3.615361, 10.164159], [2.864303, 5.31602, 9.065922], [-0.711003, 2.957932, 9.065922], [-3.565335, 4.65437, 8.079118], [1.438391, 7.012458, 8.079118], [-1.436577, 4.020818, 6.918227], [-0.690367, 1.66273, 6.918227], [1.440789, 6.999383, 5.762793], [0.71251, 4.641295, 5.762793]]}, "relaxed_by_dft_angstrom": {"symbols": ["Co", "Co", "Co", "Co", "Co", "Co", "Co", "Co", "Co", "Co", "Co", "Co", "Co", "Co", "Co", "Co", "Co", "Co", "Co", "Co", "Co", "Co", "Co", "Co", "Co", "Co", "Co", "Co", "Co", "Co", "Co", "Co", "Co", "Co", "Co", "Co", "Co", "Co", "Co", "Co", "Co", "Co", "Co", "Co", "Co", "Co", "Co", "Co", "Co", "Co", "Co", "Co", "Co", "Co", "Co", "Co", "Co", "Co", "Co", "Co", "Co", "Co", "Co", "Co", "Co", "Co", "Co", "Co", "Co", "Co", "Co", "Co", "Co", "Co", "Co", "Co", "Co", "Co", "Co", "Co"], "cell": [[4.280244, 4.716176, 0.0], [-4.280244, 4.716176, 0.0], [0.0, 0.786029, 21.322806]], "positions": [[0.732962, 2.529974, 16.562484], [1.420337, 4.888062, 16.562484], [-1.426936, 6.599823, 17.658093], [-0.700009, 8.957911, 17.658093], [-3.56011, 5.962594, 18.68955], [1.433165, 3.604506, 18.68955], [2.861705, 5.31477, 19.758347], [-0.708406, 7.672858, 19.758347], [0.724321, 4.660887, 20.80102], [-2.851266, 7.018975, 20.80102], [2.864443, 3.22323, 0.540811], [-0.711144, 5.581318, 0.540811], [0.721583, 2.569347, 1.583484], [-2.848528, 4.927435, 1.583484], [-1.419988, 6.637699, 2.652281], [3.573287, 4.279611, 2.652281], [0.713186, 1.284294, 3.683738], [1.440113, 3.642382, 3.683738], [-1.40716, 5.354143, 4.779347], [-0.719785, 7.712231, 4.779347], [3.563577, 5.572901, 15.574572], [-1.410278, 7.930989, 15.574572], [0.697778, 3.814383, 14.421093], [-2.824722, 6.172471, 14.421093], [-1.410593, 7.943969, 13.262418], [-0.716351, 5.585881, 13.262418], [0.733114, 2.537089, 12.284213], [1.420186, 4.895177, 12.284213], [-1.429402, 6.611504, 11.176826], [-0.697543, 8.969592, 11.176826], [0.71072, 1.272613, 10.165005], [1.442579, 3.630701, 10.165005], [-1.407008, 5.347028, 9.057618], [-0.719936, 7.705116, 9.057618], [0.729529, 4.656324, 8.079413], [1.423771, 2.298236, 8.079413], [2.8379, 4.069734, 6.920738], [-0.6846, 6.427822, 6.920738], [1.423455, 2.311216, 5.76726], [-3.5504, 4.669304, 5.76726], [0.732962, 7.24615, 16.562484], [-2.859907, 4.888062, 16.562484], [2.853308, 6.599823, 17.658093], [-0.700009, 4.241735, 17.658093], [0.720134, 5.962594, 18.68955], [1.433165, 8.320682, 18.68955], [-1.418539, 5.31477, 19.758347], [-0.708406, 2.956682, 19.758347], [0.724321, 9.377063, 20.80102], [1.428978, 7.018975, 20.80102], [-1.415801, 3.22323, 0.540811], [-0.711144, 0.865142, 0.540811], [0.721583, 7.285523, 1.583484], [1.431716, 4.927435, 1.583484], [-1.419988, 1.921523, 2.652281], [-0.706957, 4.279611, 2.652281], [0.713186, 6.00047, 3.683738], [-2.840131, 3.642382, 3.683738], [2.873084, 5.354143, 4.779347], [-0.719785, 2.996055, 4.779347], [-0.716667, 5.572901, 15.574572], [-1.410278, 3.214813, 15.574572], [0.697778, 8.530559, 14.421093], [1.455522, 6.172471, 14.421093], [-1.410593, 3.227793, 13.262418], [3.563893, 5.585881, 13.262418], [0.733114, 7.253265, 12.284213], [-2.860058, 4.895177, 12.284213], [2.850842, 6.611504, 11.176826], [-0.697543, 4.253416, 11.176826], [0.71072, 5.988789, 10.165005], [-2.837665, 3.630701, 10.165005], [2.873236, 5.347028, 9.057618], [-0.719936, 2.98894, 9.057618], [-3.550715, 4.656324, 8.079413], [1.423771, 7.014412, 8.079413], [-1.442344, 4.069734, 6.920738], [-0.6846, 1.711646, 6.920738], [1.423455, 7.027392, 5.76726], [0.729844, 4.669304, 5.76726]]}}, {"cell": "(11-22) twin boundary with one C", "site": "interstitial, 6 neighbours at 1.92–1.94 Å and the next at 2.40", "energy_from_the_grain_eV": -0.658, "dft_version": "0.2.0", "k_mesh": [5, 5, 2], "energy_eV": -410770.67966246704, "stress_GPa": [[0.3446, 0.011, -0.0183], [0.011, -0.4602, -0.0538], [-0.0183, -0.0538, -0.8129]], "total_site_moment_bohr_magnetons": 150.73, "start_made_by": "relaxation in the learned potential PET-OMat", "start_angstrom": {"symbols": ["Co", "Co", "Co", "Co", "Co", "Co", "Co", "Co", "Co", "Co", "Co", "Co", "Co", "Co", "Co", "Co", "Co", "Co", "Co", "Co", "Co", "Co", "Co", "Co", "Co", "Co", "Co", "Co", "Co", "Co", "Co", "Co", "Co", "Co", "Co", "Co", "Co", "Co", "Co", "Co", "Co", "Co", "Co", "Co", "Co", "Co", "Co", "Co", "Co", "Co", "Co", "Co", "Co", "Co", "Co", "Co", "Co", "Co", "Co", "Co", "Co", "Co", "Co", "Co", "Co", "Co", "Co", "Co", "Co", "Co", "Co", "Co", "Co", "Co", "Co", "Co", "Co", "Co", "Co", "Co", "C"], "cell": [[4.280244, 4.716176, 0.0], [-4.280244, 4.716176, 0.0], [0.0, 0.786029, 21.322806]], "positions": [[0.733871, 2.533642, 16.57003], [1.422539, 4.892123, 16.569373], [-1.426051, 6.60322, 17.663832], [-0.69803, 8.961824, 17.662501], [-3.559316, 5.966089, 18.692886], [1.435393, 3.608503, 18.691926], [2.862836, 5.318146, 19.759969], [-0.705927, 7.677175, 19.759089], [0.725679, 4.664735, 20.79968], [-2.848033, 7.023296, 20.798959], [2.866013, 3.226879, 0.538792], [-0.708329, 5.584907, 0.537266], [0.722426, 2.574099, 1.575211], [-2.846359, 4.93201, 1.577128], [-1.419267, 6.640559, 2.646748], [3.57853, 4.28261, 2.645635], [0.717841, 1.290347, 3.672534], [1.442057, 3.653704, 3.665917], [-1.393426, 5.340697, 4.760867], [-0.71644, 7.702471, 4.759028], [3.565297, 5.577216, 15.583635], [-1.410035, 7.933694, 15.583654], [0.698342, 3.816432, 14.432698], [-2.82359, 6.17404, 14.432616], [-1.410332, 7.943547, 13.274173], [-0.715619, 5.586016, 13.275424], [0.732548, 2.539122, 12.303246], [1.422423, 4.898257, 12.301617], [-1.430187, 6.610299, 11.192375], [-0.693368, 8.968122, 11.192909], [0.713692, 1.275248, 10.186205], [1.443449, 3.637009, 10.190517], [-1.395249, 5.330973, 9.084629], [-0.717908, 7.691472, 9.087984], [0.74331, 4.661037, 8.090554], [1.425611, 2.33025, 8.121886], [2.855775, 4.07973, 6.926092], [-0.662482, 6.451679, 6.923963], [1.426225, 2.349421, 5.732116], [-3.562762, 4.659142, 5.731148], [0.733739, 7.249898, 16.570203], [-2.857852, 4.892014, 16.569518], [2.854182, 6.603376, 17.663802], [-0.697858, 4.245477, 17.662416], [0.721038, 5.966024, 18.692827], [1.43541, 8.324752, 18.692053], [-1.417375, 5.318042, 19.759747], [-0.705877, 2.960927, 19.759329], [0.72565, 9.380951, 20.799936], [1.431633, 7.024021, 20.798591], [-1.414535, 3.226797, 0.539134], [-0.707989, 0.86938, 0.537383], [0.723836, 7.289082, 1.578842], [1.435238, 4.934058, 1.575583], [-1.415874, 1.923812, 2.646951], [-0.704134, 4.287473, 2.649285], [0.717182, 6.004835, 3.67919], [-2.836913, 3.64394, 3.671108], [2.876, 5.34952, 4.771732], [-0.708378, 2.992574, 4.772827], [-0.714927, 5.576944, 15.583857], [-1.410258, 3.21764, 15.583513], [0.698142, 8.532621, 14.432495], [1.455899, 6.175001, 14.432997], [-1.410879, 3.227763, 13.273792], [3.565011, 5.586655, 13.27538], [0.733733, 7.253746, 12.299321], [-2.859158, 4.896387, 12.300295], [2.853554, 6.609908, 11.192429], [-0.695403, 4.257003, 11.189358], [0.712835, 5.98962, 10.179274], [-2.834924, 3.627939, 10.187452], [2.874457, 5.339645, 9.076264], [-0.709934, 2.982235, 9.073437], [-3.566737, 4.641651, 8.129131], [1.431657, 7.00937, 8.090378], [-1.397836, 4.033067, 6.925273], [-0.69322, 1.689119, 6.925425], [1.432769, 7.026984, 5.765961], [0.745526, 4.678465, 5.765555], [-2.42179, 5.589399, 6.927404]]}, "relaxed_by_dft_angstrom": {"symbols": ["Co", "Co", "Co", "Co", "Co", "Co", "Co", "Co", "Co", "Co", "Co", "Co", "Co", "Co", "Co", "Co", "Co", "Co", "Co", "Co", "Co", "Co", "Co", "Co", "Co", "Co", "Co", "Co", "Co", "Co", "Co", "Co", "Co", "Co", "Co", "Co", "Co", "Co", "Co", "Co", "Co", "Co", "Co", "Co", "Co", "Co", "Co", "Co", "Co", "Co", "Co", "Co", "Co", "Co", "Co", "Co", "Co", "Co", "Co", "Co", "Co", "Co", "Co", "Co", "Co", "Co", "Co", "Co", "Co", "Co", "Co", "Co", "Co", "Co", "Co", "Co", "Co", "Co", "Co", "Co", "C"], "cell": [[4.280244, 4.716176, 0.0], [-4.280244, 4.716176, 0.0], [0.0, 0.786029, 21.322806]], "positions": [[0.73414, 2.520184, 16.568872], [1.424105, 4.878626, 16.568852], [-1.429096, 6.591239, 17.663409], [-0.694235, 8.948353, 17.66281], [-3.563216, 5.963585, 18.694613], [1.438872, 3.605582, 18.693612], [2.859982, 5.312967, 19.757116], [-0.703699, 7.674155, 19.761071], [0.722966, 4.660484, 20.795277], [-2.846619, 7.022243, 20.798167], [2.863099, 3.231135, 0.533837], [-0.707069, 5.585602, 0.534471], [0.719984, 2.583513, 1.575551], [-2.848786, 4.941558, 1.574478], [-1.418412, 6.64446, 2.634635], [3.574905, 4.289372, 2.644286], [0.726214, 1.283693, 3.675874], [1.433024, 3.651703, 3.665596], [-1.398407, 5.344538, 4.764645], [-0.717585, 7.708358, 4.753488], [3.568116, 5.562209, 15.591639], [-1.409249, 7.920018, 15.588615], [0.695587, 3.805059, 14.437121], [-2.8193, 6.164255, 14.436551], [-1.40976, 7.967331, 13.27708], [-0.715425, 5.60132, 13.278197], [0.735267, 2.549205, 12.304977], [1.419542, 4.908216, 12.307071], [-1.427868, 6.617221, 11.202429], [-0.695585, 8.976619, 11.194656], [0.721621, 1.274167, 10.181033], [1.4372, 3.642491, 10.195062], [-1.397137, 5.333925, 9.080464], [-0.714534, 7.700114, 9.091095], [0.740409, 4.669747, 8.095295], [1.428586, 2.345145, 8.134069], [2.845432, 4.076096, 6.923353], [-0.653211, 6.443273, 6.924825], [1.424864, 2.360514, 5.728958], [-3.576992, 4.644714, 5.723086], [0.734532, 7.237071, 16.568568], [-2.856279, 4.877853, 16.569033], [2.851562, 6.591659, 17.662858], [-0.695116, 4.23232, 17.661921], [0.71653, 5.963013, 18.69232], [1.439132, 8.322043, 18.69333], [-1.419797, 5.313582, 19.75981], [-0.70421, 2.95873, 19.761085], [0.72393, 9.376533, 20.796223], [1.434332, 7.02009, 20.795758], [-1.417158, 3.229778, 0.538417], [-0.706049, 0.869539, 0.531611], [0.722528, 7.291664, 1.571045], [1.43484, 4.942013, 1.573821], [-1.411822, 1.925115, 2.638241], [-0.707831, 4.305062, 2.649733], [0.720076, 6.006765, 3.668193], [-2.835459, 3.639178, 3.65842], [2.869259, 5.350687, 4.755264], [-0.713723, 2.993868, 4.751037], [-0.713128, 5.563444, 15.590542], [-1.408043, 3.203164, 15.584208], [0.697711, 8.521956, 14.436948], [1.460645, 6.163039, 14.438026], [-1.411597, 3.248986, 13.270619], [3.565988, 5.605967, 13.280136], [0.73691, 7.258481, 12.308679], [-2.863136, 4.906278, 12.304845], [2.859411, 6.614838, 11.197609], [-0.69723, 4.276324, 11.18769], [0.71751, 5.998069, 10.18901], [-2.833007, 3.631069, 10.197629], [2.868872, 5.338381, 9.087355], [-0.71375, 2.984224, 9.091357], [-3.574343, 4.630933, 8.12798], [1.439629, 7.015768, 8.087767], [-1.388018, 3.991031, 6.92349], [-0.693259, 1.674484, 6.92431], [1.438985, 7.034587, 5.767511], [0.741259, 4.690532, 5.761172], [-2.411622, 5.616751, 6.924452]]}}, {"cell": "(11-22) twin boundary with one C", "site": "interstitial, 6 neighbours at 1.84–1.87 Å and the next at 3.03", "energy_from_the_grain_eV": -0.068, "dft_version": "0.2.0", "k_mesh": [5, 5, 2], "energy_eV": -410770.06970144133, "stress_GPa": [[-0.6047, -0.0475, -0.0531], [-0.0475, -1.1983, 0.0617], [-0.0531, 0.0617, -1.6153]], "total_site_moment_bohr_magnetons": 150.23, "start_made_by": "relaxation in the learned potential PET-OMat", "start_angstrom": {"symbols": ["Co", "Co", "Co", "Co", "Co", "Co", "Co", "Co", "Co", "Co", "Co", "Co", "Co", "Co", "Co", "Co", "Co", "Co", "Co", "Co", "Co", "Co", "Co", "Co", "Co", "Co", "Co", "Co", "Co", "Co", "Co", "Co", "Co", "Co", "Co", "Co", "Co", "Co", "Co", "Co", "Co", "Co", "Co", "Co", "Co", "Co", "Co", "Co", "Co", "Co", "Co", "Co", "Co", "Co", "Co", "Co", "Co", "Co", "Co", "Co", "Co", "Co", "Co", "Co", "Co", "Co", "Co", "Co", "Co", "Co", "Co", "Co", "Co", "Co", "Co", "Co", "Co", "Co", "Co", "Co", "C"], "cell": [[4.280244, 4.716176, 0.0], [-4.280244, 4.716176, 0.0], [0.0, 0.786029, 21.322806]], "positions": [[0.717125, 2.551688, 16.585894], [1.411878, 4.871818, 16.574869], [-1.416613, 6.611435, 17.707646], [-0.714749, 8.985727, 17.727745], [-3.54863, 5.98663, 18.73616], [1.442706, 3.618292, 18.720738], [2.864734, 5.337536, 19.801319], [-0.699301, 7.689815, 19.790925], [0.730489, 4.673201, 20.830496], [-2.84058, 7.034772, 20.829562], [2.871734, 3.237631, 0.567427], [-0.702851, 5.593811, 0.566385], [0.727429, 2.583857, 1.60394], [-2.840846, 4.941082, 1.603704], [-1.415172, 6.649615, 2.66875], [3.580677, 4.292163, 2.669228], [0.717605, 1.296171, 3.694406], [1.447156, 3.654617, 3.694099], [-1.403263, 5.363734, 4.787288], [-0.713683, 7.721833, 4.786823], [3.527537, 5.659522, 15.530229], [-1.487476, 7.85945, 15.557326], [0.696006, 3.79847, 14.410632], [-2.823281, 6.162054, 14.379913], [-1.426867, 7.916638, 13.226862], [-0.720796, 5.570629, 13.256537], [0.731789, 2.522825, 12.257161], [1.414181, 4.878947, 12.265727], [-1.428062, 6.594684, 11.158429], [-0.695608, 8.95272, 11.157058], [0.709414, 1.257714, 10.147806], [1.445795, 3.614921, 10.14965], [-1.406725, 5.331649, 9.047693], [-0.717639, 7.690533, 9.046894], [0.729868, 4.638147, 8.071669], [1.428411, 2.280194, 8.073541], [2.840059, 4.066371, 6.917941], [-0.679827, 6.42442, 6.91907], [1.426853, 2.32277, 5.769193], [-3.545008, 4.680804, 5.768789], [0.77959, 7.177935, 16.596977], [-2.790259, 4.959077, 16.609536], [2.852951, 6.621484, 17.691598], [-0.689709, 4.256247, 17.688416], [0.732539, 5.970576, 18.721141], [1.449304, 8.331717, 18.736533], [-1.409388, 5.330168, 19.789118], [-0.701561, 2.973827, 19.7897], [0.731037, 9.393854, 20.829841], [1.434817, 7.034759, 20.829701], [-1.410692, 3.237051, 0.566117], [-0.702082, 0.881473, 0.567547], [0.726628, 7.298676, 1.604154], [1.440155, 4.941115, 1.60326], [-1.415241, 1.933972, 2.669037], [-0.699726, 4.292099, 2.668285], [0.717723, 6.012048, 3.694346], [-2.83337, 3.654428, 3.694478], [2.877162, 5.363783, 4.787716], [-0.713678, 3.005962, 4.786746], [-0.701118, 5.553815, 15.577561], [-1.391916, 3.247729, 15.579838], [0.710353, 8.506649, 14.321303], [1.464941, 6.152516, 14.395911], [-1.404055, 3.206157, 13.252252], [3.556151, 5.58172, 13.210492], [0.730834, 7.228824, 12.254603], [-2.851487, 4.879246, 12.252996], [2.846591, 6.596799, 11.154152], [-0.697472, 4.237413, 11.165264], [0.709003, 5.968236, 10.145865], [-2.836603, 3.61466, 10.147945], [2.874962, 5.332802, 9.045665], [-0.717045, 2.977534, 9.047524], [-3.551224, 4.638285, 8.07237], [1.428949, 6.99692, 8.07326], [-1.440556, 4.066945, 6.918331], [-0.679718, 1.709053, 6.91876], [1.426959, 7.038797, 5.769236], [0.735008, 4.680747, 5.768312], [0.016681, 8.797397, 16.021566]]}, "relaxed_by_dft_angstrom": {"symbols": ["Co", "Co", "Co", "Co", "Co", "Co", "Co", "Co", "Co", "Co", "Co", "Co", "Co", "Co", "Co", "Co", "Co", "Co", "Co", "Co", "Co", "Co", "Co", "Co", "Co", "Co", "Co", "Co", "Co", "Co", "Co", "Co", "Co", "Co", "Co", "Co", "Co", "Co", "Co", "Co", "Co", "Co", "Co", "Co", "Co", "Co", "Co", "Co", "Co", "Co", "Co", "Co", "Co", "Co", "Co", "Co", "Co", "Co", "Co", "Co", "Co", "Co", "Co", "Co", "Co", "Co", "Co", "Co", "Co", "Co", "Co", "Co", "Co", "Co", "Co", "Co", "Co", "Co", "Co", "Co", "C"], "cell": [[4.280244, 4.716176, 0.0], [-4.280244, 4.716176, 0.0], [0.0, 0.786029, 21.322806]], "positions": [[0.715291, 2.555027, 16.591873], [1.406597, 4.872666, 16.588502], [-1.413875, 6.604274, 17.71398], [-0.727049, 8.982858, 17.724283], [-3.544985, 5.972299, 18.739608], [1.435278, 3.610673, 18.736768], [2.870414, 5.310145, 19.793795], [-0.702987, 7.672403, 19.801802], [0.728817, 4.664778, 20.83291], [-2.842625, 7.024728, 20.833494], [2.868321, 3.23376, 0.567837], [-0.701093, 5.588361, 0.572173], [0.724107, 2.582544, 1.604856], [-2.840106, 4.941374, 1.605023], [-1.419155, 6.647794, 2.666661], [3.584272, 4.289737, 2.667061], [0.713915, 1.30605, 3.696842], [1.45086, 3.663244, 3.697874], [-1.405201, 5.376127, 4.788161], [-0.71211, 7.733811, 4.789311], [3.529798, 5.668202, 15.532477], [-1.500787, 7.835321, 15.540848], [0.699349, 3.821284, 14.397181], [-2.828937, 6.186142, 14.368135], [-1.418073, 7.938989, 13.210525], [-0.728972, 5.588873, 13.259829], [0.736154, 2.51864, 12.254146], [1.40914, 4.87967, 12.264326], [-1.424231, 6.589977, 11.158555], [-0.692869, 8.949081, 11.154762], [0.711232, 1.260584, 10.14217], [1.446251, 3.617539, 10.151177], [-1.404197, 5.326356, 9.044999], [-0.718618, 7.68548, 9.040999], [0.730899, 4.620701, 8.072093], [1.43021, 2.267025, 8.073076], [2.838015, 4.080192, 6.915009], [-0.676972, 6.437678, 6.915597], [1.430058, 2.339457, 5.765694], [-3.547769, 4.698443, 5.763743], [0.774059, 7.186056, 16.591002], [-2.778814, 4.962918, 16.618829], [2.855101, 6.610315, 17.702008], [-0.688668, 4.254245, 17.704175], [0.734494, 5.952546, 18.721334], [1.443552, 8.321543, 18.737976], [-1.408138, 5.3119, 19.791846], [-0.705946, 2.964431, 19.795844], [0.732093, 9.379921, 20.83383], [1.436175, 7.022247, 20.829836], [-1.414014, 3.232745, 0.571882], [-0.7022, 0.876131, 0.568329], [0.724713, 7.295369, 1.603385], [1.441873, 4.94143, 1.607358], [-1.418728, 1.930651, 2.668241], [-0.695936, 4.29022, 2.669087], [0.714045, 6.021783, 3.697179], [-2.829862, 3.662532, 3.695204], [2.875386, 5.376358, 4.789182], [-0.712039, 3.018172, 4.789169], [-0.696421, 5.548741, 15.58682], [-1.385395, 3.24812, 15.57255], [0.723741, 8.541664, 14.324331], [1.444741, 6.164248, 14.394204], [-1.396117, 3.205574, 13.246314], [3.551317, 5.586508, 13.207863], [0.740988, 7.231476, 12.253638], [-2.848563, 4.883186, 12.243348], [2.850425, 6.5896, 11.151656], [-0.699653, 4.232629, 11.167584], [0.709767, 5.969637, 10.142946], [-2.835671, 3.616562, 10.144073], [2.877192, 5.327221, 9.040408], [-0.71791, 2.972732, 9.046717], [-3.548881, 4.622018, 8.070896], [1.430228, 6.979565, 8.074552], [-1.441615, 4.080902, 6.915033], [-0.676058, 1.723927, 6.915992], [1.429678, 7.057967, 5.766955], [0.732415, 4.699033, 5.764839], [0.010181, 8.766274, 16.022405]]}}, {"cell": "clean (10-13) twin boundary", "dft_version": "0.2.0", "k_mesh": [5, 4, 2], "energy_eV": -492624.10364061885, "stress_GPa": [[1.2645, -0.041, 0.0491], [-0.041, -0.2056, 0.6245], [0.0491, 0.6245, -1.3736]], "total_site_moment_bohr_magnetons": 182.85, "start_made_by": "relaxation in the learned potential PET-OMat", "start_angstrom": {"symbols": ["Co", "Co", "Co", "Co", "Co", "Co", "Co", "Co", "Co", "Co", "Co", "Co", "Co", "Co", "Co", "Co", "Co", "Co", "Co", "Co", "Co", "Co", "Co", "Co", "Co", "Co", "Co", "Co", "Co", "Co", "Co", "Co", "Co", "Co", "Co", "Co", "Co", "Co", "Co", "Co", "Co", "Co", "Co", "Co", "Co", "Co", "Co", "Co", "Co", "Co", "Co", "Co", "Co", "Co", "Co", "Co", "Co", "Co", "Co", "Co", "Co", "Co", "Co", "Co", "Co", "Co", "Co", "Co", "Co", "Co", "Co", "Co", "Co", "Co", "Co", "Co", "Co", "Co", "Co", "Co", "Co", "Co", "Co", "Co", "Co", "Co", "Co", "Co", "Co", "Co", "Co", "Co", "Co", "Co", "Co", "Co"], "cell": [[7.4136, -0.0, -0.0], [-1.2356, 7.573413, -0.0], [-1.215007, 3.408036, 18.323157]], "positions": [[-0.071308, 6.622977, 14.481164], [2.400143, 10.134631, 14.23582], [1.165683, 8.470798, 15.61734], [-0.070311, 4.372035, 15.399248], [2.402095, 10.296046, 16.721732], [1.16606, 6.199172, 16.549107], [-0.068477, 4.54036, 17.865821], [-0.068237, 8.03134, 17.679883], [2.383431, 2.960263, 0.669732], [2.383671, 6.451243, 0.483794], [1.149134, 4.792431, 1.800508], [-0.086902, 0.695556, 1.627882], [2.385504, 6.619567, 2.950367], [1.149511, 2.520805, 2.732275], [-0.084949, 0.856972, 4.113794], [2.386501, 4.368625, 3.86845], [3.635179, 8.303129, 13.210129], [1.162331, 4.779273, 13.293184], [-0.075213, 2.949952, 12.064503], [-0.074289, 6.498415, 12.054003], [1.15883, 4.775444, 10.830948], [1.159183, 8.288173, 10.879035], [2.392717, 6.615387, 9.615849], [1.15929, 2.550564, 9.904503], [1.155904, 8.441039, 8.445111], [-0.077523, 4.376215, 8.733765], [1.156011, 2.70343, 7.470579], [1.156364, 6.216159, 7.518666], [2.389483, 4.493188, 6.295611], [2.390407, 8.041651, 6.285111], [1.152863, 6.21233, 5.05643], [1.151215, 2.688474, 5.139485], [2.399892, 6.622977, 14.481164], [4.871343, 10.134631, 14.23582], [3.636883, 8.470798, 15.61734], [2.400889, 4.372035, 15.399248], [4.873295, 10.296046, 16.721732], [3.63726, 6.199172, 16.549107], [2.402723, 4.54036, 17.865821], [2.402963, 8.03134, 17.679883], [4.854631, 2.960263, 0.669732], [4.854871, 6.451243, 0.483794], [3.620334, 4.792431, 1.800508], [2.384298, 0.695556, 1.627882], [4.856704, 6.619567, 2.950367], [3.620711, 2.520805, 2.732275], [2.386251, 0.856972, 4.113794], [4.857701, 4.368625, 3.86845], [-1.307221, 8.303129, 13.210129], [3.633531, 4.779273, 13.293184], [2.395987, 2.949952, 12.064503], [2.396911, 6.498415, 12.054003], [3.63003, 4.775444, 10.830948], [3.630383, 8.288173, 10.879035], [4.863917, 6.615387, 9.615849], [3.63049, 2.550564, 9.904503], [3.627104, 8.441039, 8.445111], [2.393677, 4.376215, 8.733765], [3.627211, 2.70343, 7.470579], [3.627564, 6.216159, 7.518666], [4.860683, 4.493188, 6.295611], [4.861607, 8.041651, 6.285111], [3.624063, 6.21233, 5.05643], [3.622415, 2.688474, 5.139485], [4.871092, 6.622977, 14.481164], [-0.071057, 10.134631, 14.23582], [-1.305517, 8.470798, 15.61734], [4.872089, 4.372035, 15.399248], [-0.069105, 10.296046, 16.721732], [-1.30514, 6.199172, 16.549107], [4.873923, 4.54036, 17.865821], [4.874163, 8.03134, 17.679883], [-0.087769, 2.960263, 0.669732], [-0.087529, 6.451243, 0.483794], [6.091534, 4.792431, 1.800508], [4.855498, 0.695556, 1.627882], [-0.085696, 6.619567, 2.950367], [6.091911, 2.520805, 2.732275], [4.857451, 0.856972, 4.113794], [-0.084699, 4.368625, 3.86845], [1.163979, 8.303129, 13.210129], [6.104731, 4.779273, 13.293184], [4.867187, 2.949952, 12.064503], [4.868111, 6.498415, 12.054003], [6.10123, 4.775444, 10.830948], [-1.312017, 8.288173, 10.879035], [-0.078483, 6.615387, 9.615849], [6.10169, 2.550564, 9.904503], [-1.315296, 8.441039, 8.445111], [4.864877, 4.376215, 8.733765], [6.098411, 2.70343, 7.470579], [6.098764, 6.216159, 7.518666], [-0.081717, 4.493188, 6.295611], [-0.080793, 8.041651, 6.285111], [6.095263, 6.21233, 5.05643], [6.093615, 2.688474, 5.139485]]}, "relaxed_by_dft_angstrom": {"symbols": ["Co", "Co", "Co", "Co", "Co", "Co", "Co", "Co", "Co", "Co", "Co", "Co", "Co", "Co", "Co", "Co", "Co", "Co", "Co", "Co", "Co", "Co", "Co", "Co", "Co", "Co", "Co", "Co", "Co", "Co", "Co", "Co", "Co", "Co", "Co", "Co", "Co", "Co", "Co", "Co", "Co", "Co", "Co", "Co", "Co", "Co", "Co", "Co", "Co", "Co", "Co", "Co", "Co", "Co", "Co", "Co", "Co", "Co", "Co", "Co", "Co", "Co", "Co", "Co", "Co", "Co", "Co", "Co", "Co", "Co", "Co", "Co", "Co", "Co", "Co", "Co", "Co", "Co", "Co", "Co", "Co", "Co", "Co", "Co", "Co", "Co", "Co", "Co", "Co", "Co", "Co", "Co", "Co", "Co", "Co", "Co"], "cell": [[7.4136, 0.0, 0.0], [-1.2356, 7.573413, 0.0], [-1.215007, 3.408036, 18.323157]], "positions": [[-0.06932, 6.64885, 14.47396], [2.400984, 10.188951, 14.239893], [1.166637, 8.493924, 15.610114], [-0.069882, 4.396785, 15.414468], [2.402877, 10.306472, 16.720107], [1.166482, 6.215333, 16.553379], [-0.067511, 4.54457, 17.866509], [-0.068581, 8.035026, 17.674411], [2.383775, 2.956576, 0.675203], [2.382705, 6.447033, 0.483105], [1.148712, 4.776269, 1.796236], [-0.087683, 0.68513, 1.629508], [2.385076, 6.594818, 2.935146], [1.148557, 2.497679, 2.739501], [-0.08579, 0.802652, 4.109722], [2.384514, 4.342753, 3.875654], [3.637808, 8.35349, 13.205769], [1.164238, 4.825351, 13.292336], [-0.073833, 2.960245, 12.063854], [-0.073758, 6.544958, 12.053278], [1.159217, 4.806254, 10.841246], [1.15712, 8.32475, 10.874947], [2.392562, 6.612077, 9.636264], [1.158405, 2.586865, 9.895426], [1.156789, 8.404738, 8.454189], [-0.077368, 4.379525, 8.713351], [1.158074, 2.666853, 7.474667], [1.155977, 6.185349, 7.508368], [2.388952, 4.446644, 6.296336], [2.389027, 8.031358, 6.285761], [1.150956, 6.166251, 5.057279], [1.148586, 2.638112, 5.143846], [2.40188, 6.64885, 14.47396], [4.872184, 10.188951, 14.239893], [3.637837, 8.493924, 15.610114], [2.401318, 4.396785, 15.414468], [4.874077, 10.306472, 16.720107], [3.637682, 6.215333, 16.553379], [2.403689, 4.54457, 17.866509], [2.402619, 8.035026, 17.674411], [4.854975, 2.956576, 0.675203], [4.853905, 6.447033, 0.483105], [3.619912, 4.776269, 1.796236], [2.383517, 0.68513, 1.629508], [4.856276, 6.594818, 2.935146], [3.619757, 2.497679, 2.739501], [2.38541, 0.802652, 4.109722], [4.855714, 4.342753, 3.875654], [-1.304592, 8.35349, 13.205769], [3.635438, 4.825351, 13.292336], [2.397367, 2.960245, 12.063854], [2.397442, 6.544958, 12.053278], [3.630417, 4.806254, 10.841246], [3.62832, 8.32475, 10.874947], [4.863762, 6.612077, 9.636264], [3.629605, 2.586865, 9.895426], [3.627989, 8.404738, 8.454189], [2.393832, 4.379525, 8.713351], [3.629274, 2.666853, 7.474667], [3.627177, 6.185349, 7.508368], [4.860152, 4.446644, 6.296336], [4.860227, 8.031358, 6.285761], [3.622156, 6.166251, 5.057279], [3.619786, 2.638112, 5.143846], [4.87308, 6.64885, 14.47396], [-0.070216, 10.188951, 14.239893], [-1.304563, 8.493924, 15.610114], [4.872518, 4.396785, 15.414468], [-0.068323, 10.306472, 16.720107], [-1.304718, 6.215333, 16.553379], [4.874889, 4.54457, 17.866509], [4.873819, 8.035026, 17.674411], [-0.087425, 2.956576, 0.675203], [-0.088495, 6.447033, 0.483105], [6.091112, 4.776269, 1.796236], [4.854717, 0.68513, 1.629508], [-0.086124, 6.594818, 2.935146], [6.090957, 2.497679, 2.739501], [4.85661, 0.802652, 4.109722], [-0.086686, 4.342753, 3.875654], [1.166608, 8.35349, 13.205769], [6.106638, 4.825351, 13.292336], [4.868567, 2.960245, 12.063854], [4.868642, 6.544958, 12.053278], [6.101617, 4.806254, 10.841246], [-1.31408, 8.32475, 10.874947], [-0.078638, 6.612077, 9.636264], [6.100805, 2.586865, 9.895426], [-1.314411, 8.404738, 8.454189], [4.865032, 4.379525, 8.713351], [6.100474, 2.666853, 7.474667], [6.098377, 6.185349, 7.508368], [-0.082248, 4.446644, 6.296336], [-0.082173, 8.031358, 6.285761], [6.093356, 6.166251, 5.057279], [6.090986, 2.638112, 5.143846]]}}, {"cell": "(10-13) twin boundary with one C", "site": "interstitial, with like sites only 2.47 Å apart, 6 neighbours at 1.93–1.95 Å and the next at 2.36", "energy_from_the_grain_eV": -0.658, "dft_version": "0.2.0", "k_mesh": [5, 4, 2], "energy_eV": -492875.24582471803, "stress_GPa": [[0.3894, -0.0091, 0.0449], [-0.0091, -0.9362, 0.5715], [0.0449, 0.5715, -1.9253]], "total_site_moment_bohr_magnetons": 180.92, "start_made_by": "relaxation in the learned potential PET-OMat", "start_angstrom": {"symbols": ["Co", "Co", "Co", "Co", "Co", "Co", "Co", "Co", "Co", "Co", "Co", "Co", "Co", "Co", "Co", "Co", "Co", "Co", "Co", "Co", "Co", "Co", "Co", "Co", "Co", "Co", "Co", "Co", "Co", "Co", "Co", "Co", "Co", "Co", "Co", "Co", "Co", "Co", "Co", "Co", "Co", "Co", "Co", "Co", "Co", "Co", "Co", "Co", "Co", "Co", "Co", "Co", "Co", "Co", "Co", "Co", "Co", "Co", "Co", "Co", "Co", "Co", "Co", "Co", "Co", "Co", "Co", "Co", "Co", "Co", "Co", "Co", "Co", "Co", "Co", "Co", "Co", "Co", "Co", "Co", "Co", "Co", "Co", "Co", "Co", "Co", "Co", "Co", "Co", "Co", "Co", "Co", "Co", "Co", "Co", "Co", "C"], "cell": [[7.4136, 0.0, 0.0], [-1.2356, 7.573413, 0.0], [-1.215007, 3.408036, 18.323157]], "positions": [[-0.073194, 6.646436, 14.490783], [2.401258, 10.19964, 14.269181], [1.164891, 8.500865, 15.627433], [-0.070156, 4.402639, 15.42645], [2.402597, 10.314362, 16.724011], [1.165813, 6.219017, 16.566799], [-0.067442, 4.548164, 17.876254], [-0.069717, 8.039202, 17.682922], [2.383577, 2.960752, 0.683652], [2.382944, 6.450537, 0.489223], [1.148597, 4.779904, 1.802037], [-0.087755, 0.687798, 1.635659], [2.384953, 6.597494, 2.939057], [1.148616, 2.500116, 2.744323], [-0.086257, 0.804511, 4.112725], [2.38393, 4.344911, 3.879769], [3.660391, 8.341844, 13.245229], [1.15848, 4.836662, 13.302625], [-0.071728, 2.96198, 12.068684], [-0.073412, 6.560549, 12.05871], [1.153703, 4.81586, 10.842623], [1.130428, 8.310896, 10.843025], [2.393278, 6.609557, 9.626221], [1.150337, 2.594055, 9.888706], [1.156526, 8.408453, 8.448964], [-0.075918, 4.381848, 8.710705], [1.160617, 2.668749, 7.474323], [1.156376, 6.186734, 7.50494], [2.389035, 4.447992, 6.298607], [2.389681, 8.033097, 6.286101], [1.151082, 6.168178, 5.058306], [1.146392, 2.639593, 5.145084], [2.401701, 6.651981, 14.493025], [4.879342, 10.196517, 14.254189], [3.639854, 8.500374, 15.627023], [2.400786, 4.405227, 15.421147], [4.875259, 10.31011, 16.729209], [3.639489, 6.218013, 16.566113], [2.403572, 4.548325, 17.874013], [2.402906, 8.038544, 17.68522], [4.854871, 2.960456, 0.683156], [4.853384, 6.45016, 0.489321], [3.619362, 4.77998, 1.802692], [2.384013, 0.688257, 1.635306], [4.85594, 6.597459, 2.938808], [3.619757, 2.500263, 2.745006], [2.384834, 0.804586, 4.11306], [4.854822, 4.34474, 3.879141], [-1.304178, 8.35923, 13.208937], [3.63878, 4.843158, 13.30417], [2.381203, 3.011987, 12.068923], [2.39515, 6.534524, 12.059203], [3.634566, 4.823718, 10.840483], [3.656052, 8.308647, 10.841844], [4.871274, 6.603656, 9.628573], [3.630798, 2.594107, 9.883298], [3.631615, 8.40802, 8.44882], [2.395654, 4.382674, 8.717937], [3.631541, 2.673309, 7.480198], [3.629638, 6.185041, 7.506737], [4.860849, 4.447166, 6.297258], [4.86127, 8.032722, 6.28694], [3.622344, 6.167656, 5.059082], [3.61756, 2.638626, 5.147286], [4.878194, 6.646197, 14.489896], [-0.07648, 10.198003, 14.254974], [-1.304304, 8.496816, 15.615599], [4.874936, 4.402634, 15.423258], [-0.069146, 10.31089, 16.728853], [-1.303904, 6.219531, 16.567473], [4.875584, 4.547503, 17.875341], [4.875345, 8.038922, 17.682865], [-0.087593, 2.960034, 0.68463], [-0.088504, 6.450777, 0.490562], [6.090414, 4.779898, 1.801866], [4.854578, 0.688031, 1.634774], [-0.086089, 6.597604, 2.938931], [6.09069, 2.500097, 2.743908], [4.856074, 0.804231, 4.11287], [-0.087344, 4.344971, 3.878047], [1.142334, 8.344111, 13.24629], [6.111883, 4.83253, 13.300837], [4.88878, 3.007641, 12.069113], [4.871042, 6.560429, 12.058732], [6.107551, 4.812263, 10.844397], [-1.31366, 8.327461, 10.879947], [-0.08248, 6.605167, 9.628512], [6.11178, 2.593174, 9.88873], [-1.312718, 8.404788, 8.458399], [4.868849, 4.379323, 8.715613], [6.103966, 2.667708, 7.47313], [6.099959, 6.187312, 7.503474], [-0.082003, 4.447998, 6.295339], [-0.082415, 8.033204, 6.287281], [6.093352, 6.167585, 5.056934], [6.088719, 2.639325, 5.144201], [2.39676, 9.112484, 12.036902]]}, "relaxed_by_dft_angstrom": {"symbols": ["Co", "Co", "Co", "Co", "Co", "Co", "Co", "Co", "Co", "Co", "Co", "Co", "Co", "Co", "Co", "Co", "Co", "Co", "Co", "Co", "Co", "Co", "Co", "Co", "Co", "Co", "Co", "Co", "Co", "Co", "Co", "Co", "Co", "Co", "Co", "Co", "Co", "Co", "Co", "Co", "Co", "Co", "Co", "Co", "Co", "Co", "Co", "Co", "Co", "Co", "Co", "Co", "Co", "Co", "Co", "Co", "Co", "Co", "Co", "Co", "Co", "Co", "Co", "Co", "Co", "Co", "Co", "Co", "Co", "Co", "Co", "Co", "Co", "Co", "Co", "Co", "Co", "Co", "Co", "Co", "Co", "Co", "Co", "Co", "Co", "Co", "Co", "Co", "Co", "Co", "Co", "Co", "Co", "Co", "Co", "Co", "C"], "cell": [[7.4136, 0.0, 0.0], [-1.2356, 7.573413, 0.0], [-1.215007, 3.408036, 18.323157]], "positions": [[-0.074416, 6.643354, 14.498906], [2.400114, 10.177813, 14.259323], [1.166118, 8.493641, 15.640633], [-0.070258, 4.401381, 15.421493], [2.400994, 10.321581, 16.712778], [1.162824, 6.217304, 16.567732], [-0.068956, 4.54691, 17.875293], [-0.072477, 8.038975, 17.689054], [2.383355, 2.962145, 0.680412], [2.382706, 6.451653, 0.488361], [1.148719, 4.78086, 1.800837], [-0.089048, 0.687141, 1.637359], [2.384206, 6.600341, 2.933621], [1.148037, 2.502107, 2.746333], [-0.087397, 0.80883, 4.107169], [2.382925, 4.350518, 3.881231], [3.664408, 8.316929, 13.256207], [1.15329, 4.815956, 13.297486], [-0.072071, 2.930552, 12.067656], [-0.071742, 6.557893, 12.058769], [1.150156, 4.797859, 10.846367], [1.128979, 8.291765, 10.835305], [2.393676, 6.613244, 9.632967], [1.154776, 2.586643, 9.88475], [1.161085, 8.406605, 8.435034], [-0.071478, 4.387917, 8.717944], [1.164847, 2.675199, 7.473889], [1.155619, 6.192648, 7.499569], [2.389806, 4.452288, 6.299227], [2.389689, 8.045069, 6.28344], [1.150482, 6.176852, 5.063518], [1.143357, 2.648998, 5.139007], [2.399346, 6.655876, 14.485029], [4.875185, 10.19, 14.256171], [3.638924, 8.493543, 15.639684], [2.399519, 4.406787, 15.419675], [4.87543, 10.31077, 16.729315], [3.639954, 6.217332, 16.564888], [2.403553, 4.546895, 17.876048], [2.402221, 8.036498, 17.689555], [4.853472, 2.961905, 0.679901], [4.85123, 6.451128, 0.487389], [3.618807, 4.780303, 1.804117], [2.382974, 0.690346, 1.633699], [4.855354, 6.599532, 2.9353], [3.618988, 2.502738, 2.749642], [2.384199, 0.808651, 4.108514], [4.852704, 4.348889, 3.881029], [-1.306186, 8.352273, 13.209225], [3.639777, 4.818122, 13.302031], [2.373626, 3.046497, 12.073983], [2.396423, 6.520549, 12.057433], [3.63759, 4.800019, 10.845691], [3.662648, 8.288389, 10.832781], [4.875269, 6.602461, 9.627456], [3.632147, 2.578214, 9.895196], [3.633001, 8.405578, 8.435864], [2.397492, 4.393367, 8.720957], [3.635327, 2.686364, 7.492369], [3.633351, 6.191286, 7.501646], [4.862676, 4.452126, 6.297157], [4.863532, 8.042637, 6.282941], [3.620505, 6.177383, 5.063565], [3.61509, 2.64728, 5.147582], [4.879106, 6.639248, 14.494043], [-0.072987, 10.186723, 14.258366], [-1.306584, 8.492682, 15.616637], [4.873412, 4.397813, 15.427731], [-0.069745, 10.313233, 16.724477], [-1.305324, 6.221143, 16.570104], [4.874702, 4.546775, 17.875462], [4.876212, 8.036257, 17.690649], [-0.088109, 2.958796, 0.683762], [-0.08858, 6.451281, 0.493793], [6.089077, 4.782469, 1.800896], [4.853893, 0.6908, 1.635823], [-0.086305, 6.59918, 2.937622], [6.090427, 2.502807, 2.746586], [4.854684, 0.808389, 4.108454], [-0.088568, 4.350451, 3.878291], [1.134371, 8.319592, 13.255261], [6.113471, 4.825711, 13.294446], [4.899678, 3.039521, 12.074231], [4.870621, 6.556492, 12.059064], [6.110958, 4.807062, 10.848666], [-1.311326, 8.324768, 10.880676], [-0.081237, 6.607826, 9.623205], [6.109688, 2.589944, 9.886791], [-1.311163, 8.409925, 8.458169], [4.867596, 4.383989, 8.713257], [6.107766, 2.675024, 7.474617], [6.101799, 6.199874, 7.49858], [-0.082148, 4.452374, 6.295982], [-0.083733, 8.04479, 6.282008], [6.091998, 6.175549, 5.061344], [6.087953, 2.645914, 5.141348], [2.398022, 9.159156, 12.033082]]}}, {"cell": "clean Σ7(0001) twist boundary", "dft_version": "0.2.0", "k_mesh": [5, 5, 2], "energy_eV": -431046.17620130535, "stress_GPa": [[-1.3442, -0.006, 0.0108], [-0.006, -1.329, -0.0313], [0.0108, -0.0313, -3.2466]], "total_site_moment_bohr_magnetons": 160.09, "start_made_by": "relaxation in the learned potential PET-OMat", "start_angstrom": {"symbols": ["Co", "Co", "Co", "Co", "Co", "Co", "Co", "Co", "Co", "Co", "Co", "Co", "Co", "Co", "Co", "Co", "Co", "Co", "Co", "Co", "Co", "Co", "Co", "Co", "Co", "Co", "Co", "Co", "Co", "Co", "Co", "Co", "Co", "Co", "Co", "Co", "Co", "Co", "Co", "Co", "Co", "Co", "Co", "Co", "Co", "Co", "Co", "Co", "Co", "Co", "Co", "Co", "Co", "Co", "Co", "Co", "Co", "Co", "Co", "Co", "Co", "Co", "Co", "Co", "Co", "Co", "Co", "Co", "Co", "Co", "Co", "Co", "Co", "Co", "Co", "Co", "Co", "Co", "Co", "Co", "Co", "Co", "Co", "Co"], "cell": [[6.178, 2.140122, 0.0], [1.2356, 6.420366, 0.0], [1.2356, -3.56687, 24.167073]], "positions": [[3.109958, 3.232717, 21.205928], [8.099019, 4.728176, 19.216501], [3.102737, -1.06841, 21.168282], [1.842533, -1.735277, 19.167559], [4.30839, 1.082923, 21.205928], [3.066512, 0.329176, 19.167559], [5.570951, 3.195693, 21.205928], [4.329766, 2.503778, 19.193029], [5.565366, -1.063092, 21.180393], [5.607125, 4.547676, 19.216501], [6.792076, 1.072266, 21.168282], [5.461155, 0.375604, 19.216501], [8.036886, 3.227232, 21.168282], [6.844653, 2.497068, 19.167559], [0.62075, 0.366037, 1.018913], [8.038783, 4.641519, 23.182431], [1.853599, 2.504658, 1.017459], [1.856845, -1.771724, 23.183884], [3.093213, 4.64079, 1.018913], [3.09092, 0.359794, 23.183884], [4.332936, 6.784751, 1.018913], [4.329766, 2.503778, 23.198662], [4.329766, 2.503778, 1.002681], [4.326596, -1.777195, 23.182431], [5.568612, 4.647761, 1.017459], [5.56632, 0.366766, 23.182431], [6.802687, 6.77928, 1.017459], [6.805933, 2.502897, 23.183884], [0.560513, 0.27938, 4.984842], [5.549575, 1.774838, 2.995415], [1.814879, 2.510487, 5.033784], [0.622646, 1.780323, 3.033061], [3.198378, 4.631952, 4.984842], [1.867456, 3.935289, 3.033061], [3.052408, 0.459879, 4.984842], [3.094166, 6.070648, 3.02095], [4.329766, 2.503778, 5.008314], [3.088582, 1.811862, 2.995415], [5.593021, 4.678379, 5.033784], [4.351142, 3.924633, 2.995415], [6.816999, 6.742833, 5.033784], [5.556796, 6.075965, 3.033061], [1.35106, -1.677017, 15.078952], [6.196111, 0.234161, 17.068379], [4.862754, 3.838095, 15.116598], [3.460077, 3.582513, 17.117321], [7.140845, 2.893567, 15.078952], [5.698824, 2.717583, 17.117321], [3.261794, -0.125582, 15.078952], [1.858566, -0.349718, 17.091851], [6.800966, 5.357274, 15.104486], [4.126539, -1.165478, 17.068379], [2.90772, 2.2982, 15.116598], [7.609048, 4.162406, 17.068379], [5.218825, 1.375039, 15.116598], [3.830398, 1.211237, 17.117321], [2.564355, 4.742569, 11.098894], [6.095178, 0.264987, 13.102449], [4.855951, 3.824851, 11.100347], [3.448776, 3.620003, 13.100996], [7.151322, 2.913273, 11.098894], [5.736941, 2.708625, 13.100996], [3.273622, -0.144509, 11.098894], [1.858566, -0.349718, 13.086218], [6.800966, 5.357274, 11.115126], [5.38591, 5.152064, 13.102449], [2.922591, 2.298931, 11.100347], [1.508211, 2.094282, 13.102449], [5.210756, 1.387552, 11.100347], [3.803581, 1.182705, 13.100996], [2.463421, 4.773394, 7.132964], [7.308473, 6.684573, 9.122391], [4.829134, 3.796319, 7.084023], [3.440708, 3.632517, 9.084745], [1.050484, 0.84515, 7.132964], [5.751812, 2.709356, 9.084745], [4.532993, 6.173033, 7.132964], [1.858566, -0.349718, 9.096857], [6.800966, 5.357274, 7.109492], [5.397738, 5.133138, 9.122391], [2.960709, 2.289972, 7.084023], [1.518688, 2.113989, 9.122391], [5.199456, 1.425042, 7.084023], [3.796779, 1.169461, 9.084745]]}, "relaxed_by_dft_angstrom": {"symbols": ["Co", "Co", "Co", "Co", "Co", "Co", "Co", "Co", "Co", "Co", "Co", "Co", "Co", "Co", "Co", "Co", "Co", "Co", "Co", "Co", "Co", "Co", "Co", "Co", "Co", "Co", "Co", "Co", "Co", "Co", "Co", "Co", "Co", "Co", "Co", "Co", "Co", "Co", "Co", "Co", "Co", "Co", "Co", "Co", "Co", "Co", "Co", "Co", "Co", "Co", "Co", "Co", "Co", "Co", "Co", "Co", "Co", "Co", "Co", "Co", "Co", "Co", "Co", "Co", "Co", "Co", "Co", "Co", "Co", "Co", "Co", "Co", "Co", "Co", "Co", "Co", "Co", "Co", "Co", "Co", "Co", "Co", "Co", "Co"], "cell": [[6.178, 2.140122, 0.0], [1.2356, 6.420366, 0.0], [1.2356, -3.56687, 24.167073]], "positions": [[3.113488, 3.237392, 21.178122], [8.104955, 4.732617, 19.207993], [3.109112, -1.064983, 21.14821], [1.845696, -1.74068, 19.164713], [4.302576, 1.083643, 21.178122], [3.06961, 0.334617, 19.164713], [5.573234, 3.190298, 21.178122], [4.329766, 2.503778, 19.206269], [5.565366, -1.063092, 21.175832], [5.608003, 4.540315, 19.207993], [6.791856, 1.065032, 21.14821], [5.454341, 0.378523, 19.207993], [8.030731, 3.231041, 21.14821], [6.838393, 2.497031, 19.164713], [0.619379, 0.366729, 1.002921], [8.040153, 4.640826, 23.198422], [1.853692, 2.502887, 0.995248], [1.855358, -1.77269, 23.206095], [3.093298, 4.639257, 1.002921], [3.0925, 0.358989, 23.206095], [4.334221, 6.785591, 1.002921], [4.329766, 2.503778, 23.218346], [4.329766, 2.503778, 0.982997], [4.325311, -1.778036, 23.198422], [5.567032, 4.648567, 0.995248], [5.566234, 0.368299, 23.198422], [6.804175, 6.780246, 0.995248], [6.805841, 2.504668, 23.206095], [0.554578, 0.274939, 4.99335], [5.546044, 1.770163, 3.023222], [1.821139, 2.510525, 5.03663], [0.628802, 1.776515, 3.053133], [3.205192, 4.629032, 4.99335], [1.867677, 3.942524, 3.053133], [3.051529, 0.467241, 4.99335], [3.094166, 6.070648, 3.025511], [4.329766, 2.503778, 4.995074], [3.086298, 1.817257, 3.023222], [5.589923, 4.672939, 5.03663], [4.356956, 3.923913, 3.023222], [6.813837, 6.748235, 5.03663], [5.55042, 6.072539, 3.053133], [1.356725, -1.678507, 15.106758], [6.203522, 0.234343, 17.076887], [4.869883, 3.839346, 15.13667], [3.459219, 3.588715, 17.120167], [7.136722, 2.889405, 15.106758], [5.704623, 2.715225, 17.120167], [3.260251, -0.119931, 15.106758], [1.858566, -0.349718, 17.078611], [6.800966, 5.357274, 15.109048], [4.122676, -1.15915, 17.076887], [2.903072, 2.303748, 15.13667], [7.6055, 4.155896, 17.076887], [5.216344, 1.368239, 15.13667], [3.825457, 1.207394, 17.120167], [2.563706, 4.741177, 11.114885], [6.095826, 0.266379, 13.086458], [4.854928, 3.8263, 11.122559], [3.44701, 3.619842, 13.078785], [7.15044, 2.914531, 11.114885], [5.737685, 2.710235, 13.078785], [3.275152, -0.144374, 11.114885], [1.858566, -0.349718, 13.066533], [6.800966, 5.357274, 11.13481], [5.384381, 5.15193, 13.086458], [2.921848, 2.29732, 11.122559], [1.509092, 2.093025, 13.086458], [5.212523, 1.387713, 11.122559], [3.804604, 1.181256, 13.078785], [2.45601, 4.773212, 7.124457], [7.302807, 6.686062, 9.094585], [4.834076, 3.800162, 7.081176], [3.443188, 3.639317, 9.064674], [1.054032, 0.851659, 7.124457], [5.756461, 2.703808, 9.064674], [4.536856, 6.166706, 7.124457], [1.858566, -0.349718, 9.092295], [6.800966, 5.357274, 7.122733], [5.399281, 5.127486, 9.094585], [2.95491, 2.292331, 7.081176], [1.52281, 2.118151, 9.094585], [5.200313, 1.418841, 7.081176], [3.78965, 1.168209, 9.064674]]}}, {"cell": "Σ7(0001) twist boundary with one C", "site": "interstitial, with the grains slid, 6 neighbours at 1.88–1.89 Å and the next at 3.04, -0.2 µB", "energy_from_the_grain_eV": 0.008, "dft_version": "0.2.0", "k_mesh": [5, 5, 2], "energy_eV": -431296.6351813011, "stress_GPa": [[-2.2956, -0.0059, 0.0032], [-0.0059, -2.2857, -0.0212], [0.0032, -0.0212, -4.7828]], "total_site_moment_bohr_magnetons": 157.43, "start_made_by": "relaxation in the learned potential PET-OMat", "start_angstrom": {"symbols": ["Co", "Co", "Co", "Co", "Co", "Co", "Co", "Co", "Co", "Co", "Co", "Co", "Co", "Co", "Co", "Co", "Co", "Co", "Co", "Co", "Co", "Co", "Co", "Co", "Co", "Co", "Co", "Co", "Co", "Co", "Co", "Co", "Co", "Co", "Co", "Co", "Co", "Co", "Co", "Co", "Co", "Co", "Co", "Co", "Co", "Co", "Co", "Co", "Co", "Co", "Co", "Co", "Co", "Co", "Co", "Co", "Co", "Co", "Co", "Co", "Co", "Co", "Co", "Co", "Co", "Co", "Co", "Co", "Co", "Co", "Co", "Co", "Co", "Co", "Co", "Co", "Co", "Co", "Co", "Co", "Co", "Co", "Co", "Co", "C"], "cell": [[6.178, 2.140122, 0.0], [1.2356, 6.420366, 0.0], [1.2356, -3.56687, 24.167073]], "positions": [[3.447608, 2.932685, 21.129608], [8.436284, 4.341634, 19.155953], [3.466606, -1.34368, 21.176111], [2.275185, -1.995552, 19.209404], [4.682526, 0.7726, 21.129608], [3.430919, 0.111229, 19.161617], [5.895512, 2.918533, 21.168377], [4.651191, 2.169418, 19.177702], [5.920304, -1.384793, 21.191625], [5.915866, 4.336891, 19.181789], [7.150367, 0.770147, 21.148451], [5.950704, -0.031333, 19.20374], [8.370788, 2.916313, 21.137342], [7.037962, 2.216388, 19.209404], [0.974185, 0.060634, 0.974049], [8.392689, 4.342309, 23.18156], [2.200884, 2.205262, 0.970906], [2.207767, -2.079217, 23.185558], [3.438866, 4.342183, 0.974049], [3.443884, 0.068275, 23.187779], [4.681858, 6.47736, 0.977125], [4.675737, 2.200312, 23.185252], [4.685597, 2.209086, 0.973433], [4.678102, -2.076954, 23.200282], [5.913407, 4.345058, 0.959109], [5.912516, 0.065689, 23.179339], [7.154112, 6.489946, 0.96783], [7.151814, 2.207894, 23.185558], [0.970173, 0.015147, 5.031444], [5.908931, 1.483818, 3.026793], [2.134256, 2.181575, 4.910364], [0.952829, 1.463574, 2.992012], [3.410374, 4.360495, 5.031444], [2.211631, 3.637061, 3.019059], [3.502573, 0.01322, 4.916029], [3.443089, 5.77432, 3.003545], [4.699914, 2.284879, 4.89428], [3.441504, 1.496152, 2.991258], [5.911892, 4.338809, 5.008616], [4.677916, 3.664289, 2.999746], [7.18413, 6.515037, 5.025779], [5.94181, 5.756818, 2.992012], [0.978253, -1.364228, 15.145418], [5.718519, 0.677258, 17.082396], [4.499647, 4.139896, 15.148794], [3.013941, 3.867358, 17.076731], [6.800163, 3.211, 15.156527], [5.421573, 3.04992, 17.124517], [2.935288, 0.169459, 15.117757], [1.605459, -0.065959, 17.060647], [6.44816, 5.678954, 15.13328], [3.806251, -0.991466, 17.130182], [2.543444, 2.598817, 15.110024], [7.279925, 4.551397, 17.130182], [4.843955, 1.708395, 15.110024], [3.438841, 1.486916, 17.098681], [2.207538, 5.056236, 11.153733], [5.737337, 0.573363, 13.106795], [4.506301, 4.139524, 11.151232], [3.091263, 3.9357, 13.100576], [6.796493, 3.229526, 11.145012], [5.389447, 3.025183, 13.098356], [2.911757, 0.159201, 11.141936], [1.501644, -0.035561, 13.103102], [6.440264, 5.666416, 11.148705], [5.032859, 5.460235, 13.104575], [2.556545, 2.617069, 11.148156], [1.144753, 2.407438, 13.104575], [4.865611, 1.694688, 11.148156], [3.444809, 1.489309, 13.079634], [2.200775, 5.057446, 7.104781], [6.983795, 6.964093, 9.119315], [4.552287, 4.147135, 7.093281], [3.112672, 3.9724, 9.127049], [0.598396, 1.126705, 7.087617], [5.38671, 3.014084, 9.100002], [4.076719, 6.548106, 7.203032], [1.467309, -0.035567, 9.142562], [6.424774, 5.62915, 7.109366], [5.035839, 5.46244, 9.092268], [2.566325, 2.696735, 7.208696], [1.154728, 2.409076, 9.092268], [4.922834, 1.637628, 7.208696], [3.436657, 1.489505, 9.135538], [3.443787, 1.490757, 6.059531]]}, "relaxed_by_dft_angstrom": {"symbols": ["Co", "Co", "Co", "Co", "Co", "Co", "Co", "Co", "Co", "Co", "Co", "Co", "Co", "Co", "Co", "Co", "Co", "Co", "Co", "Co", "Co", "Co", "Co", "Co", "Co", "Co", "Co", "Co", "Co", "Co", "Co", "Co", "Co", "Co", "Co", "Co", "Co", "Co", "Co", "Co", "Co", "Co", "Co", "Co", "Co", "Co", "Co", "Co", "Co", "Co", "Co", "Co", "Co", "Co", "Co", "Co", "Co", "Co", "Co", "Co", "Co", "Co", "Co", "Co", "Co", "Co", "Co", "Co", "Co", "Co", "Co", "Co", "Co", "Co", "Co", "Co", "Co", "Co", "Co", "Co", "Co", "Co", "Co", "Co", "C"], "cell": [[6.178, 2.140122, 0.0], [1.2356, 6.420366, 0.0], [1.2356, -3.56687, 24.167073]], "positions": [[3.437144, 2.932094, 21.138454], [8.424839, 4.336825, 19.159998], [3.46344, -1.343117, 21.174073], [2.278737, -1.981667, 19.202431], [4.694721, 0.776489, 21.138626], [3.431574, 0.101614, 19.16027], [5.888371, 2.925606, 21.173651], [4.653231, 2.175046, 19.15959], [5.921501, -1.388799, 21.174559], [5.914545, 4.344494, 19.200687], [7.150614, 0.777768, 21.165078], [5.9608, -0.043784, 19.202401], [8.3771, 2.905325, 21.138092], [7.034159, 2.219179, 19.202007], [0.977377, 0.063268, 0.968743], [8.390827, 4.343711, 23.179056], [2.198229, 2.211366, 0.987194], [2.211578, -2.079429, 23.172102], [3.439979, 4.340455, 0.969037], [3.441394, 0.06868, 23.179266], [4.677875, 6.472485, 0.986916], [4.676056, 2.200174, 23.178986], [4.690256, 2.209079, 0.987111], [4.6788, -2.076091, 23.20528], [5.914856, 4.344326, 0.951653], [5.909907, 0.062739, 23.172486], [7.14868, 6.489413, 0.968869], [7.151121, 2.209178, 23.172427], [0.980687, 0.026359, 5.03013], [5.908511, 1.480453, 3.008511], [2.125722, 2.178978, 4.900469], [0.9374, 1.456471, 2.986004], [3.406981, 4.355031, 5.030201], [2.219163, 3.630031, 3.008924], [3.505489, 0.004584, 4.90033], [3.437731, 5.780759, 3.00865], [4.699429, 2.287197, 4.899809], [3.443263, 1.490241, 2.96853], [5.914727, 4.343845, 4.994285], [4.666893, 3.677509, 2.985853], [7.178501, 6.509781, 5.030321], [5.961106, 5.757409, 2.986092], [0.972823, -1.363001, 15.120706], [5.707641, 0.686659, 17.083577], [4.488236, 4.144566, 15.147991], [3.00779, 3.852906, 17.084009], [6.801294, 3.207873, 15.147464], [5.410567, 3.049145, 17.125746], [2.941824, 0.162872, 15.112431], [1.6154, -0.068249, 17.083284], [6.456223, 5.679294, 15.147608], [3.809875, -0.992293, 17.126452], [2.545395, 2.58932, 15.112405], [7.288258, 4.554298, 17.126254], [4.844715, 1.719245, 15.112395], [3.443338, 1.490118, 17.085738], [2.208636, 5.057558, 11.16744], [5.733962, 0.571845, 13.113871], [4.505224, 4.135533, 11.15038], [3.094747, 3.933058, 13.113798], [6.801292, 3.227203, 11.15028], [5.389124, 3.022749, 13.106998], [2.911801, 0.154453, 11.132342], [1.503249, -0.033092, 13.11401], [6.439993, 5.669877, 11.150325], [5.033759, 5.460347, 13.107238], [2.553256, 2.620327, 11.132129], [1.144714, 2.409139, 13.106998], [4.868032, 1.697554, 11.132173], [3.44404, 1.490685, 13.081102], [2.208685, 5.057929, 7.125244], [6.993921, 6.949885, 9.132983], [4.541059, 4.137797, 7.089226], [3.119551, 3.975668, 9.133169], [0.603667, 1.118181, 7.088776], [5.374979, 3.023605, 9.109986], [4.070581, 6.555179, 7.218564], [1.454351, -0.032591, 9.133306], [6.423007, 5.637757, 7.088918], [5.041455, 5.472926, 9.110383], [2.574104, 2.696903, 7.218126], [1.15136, 2.396803, 9.110353], [4.923805, 1.642161, 7.218238], [3.444055, 1.491043, 9.149906], [3.444808, 1.490936, 6.059175]]}}, {"cell": "Σ7(0001) twist boundary with one C", "site": "interstitial, with like sites only 2.48 Å apart, 6 neighbours at 1.84–1.88 Å and the next at 3.00", "energy_from_the_grain_eV": 0.117, "dft_version": "0.2.0", "k_mesh": [5, 5, 2], "energy_eV": -431296.5351223451, "stress_GPa": [[-3.016, 0.024, 0.5349], [0.024, -2.8977, -0.0885], [0.5349, -0.0885, -4.3922]], "total_site_moment_bohr_magnetons": 157.49, "start_made_by": "relaxation in the learned potential PET-OMat", "start_angstrom": {"symbols": ["Co", "Co", "Co", "Co", "Co", "Co", "Co", "Co", "Co", "Co", "Co", "Co", "Co", "Co", "Co", "Co", "Co", "Co", "Co", "Co", "Co", "Co", "Co", "Co", "Co", "Co", "Co", "Co", "Co", "Co", "Co", "Co", "Co", "Co", "Co", "Co", "Co", "Co", "Co", "Co", "Co", "Co", "Co", "Co", "Co", "Co", "Co", "Co", "Co", "Co", "Co", "Co", "Co", "Co", "Co", "Co", "Co", "Co", "Co", "Co", "Co", "Co", "Co", "Co", "Co", "Co", "Co", "Co", "Co", "Co", "Co", "Co", "Co", "Co", "Co", "Co", "Co", "Co", "Co", "Co", "Co", "Co", "Co", "Co", "C"], "cell": [[6.178, 2.140122, 0.0], [1.2356, 6.420366, 0.0], [1.2356, -3.56687, 24.167073]], "positions": [[3.175598, 3.249463, 21.163173], [8.164216, 4.731504, 19.187421], [3.178595, -1.058982, 21.139274], [1.907238, -1.7321, 19.153315], [4.364476, 1.095193, 21.166663], [3.11771, 0.329086, 19.16854], [5.635924, 3.201804, 21.162338], [4.37233, 2.515359, 19.200697], [5.636281, -1.05185, 21.160043], [5.682956, 4.556691, 19.197935], [6.862226, 1.078751, 21.134128], [5.513591, 0.40307, 19.214825], [8.095031, 3.241352, 21.131467], [6.880037, 2.512622, 19.155831], [0.702185, 0.366624, 0.973497], [8.118143, 4.648315, 23.178868], [1.93889, 2.517092, 0.963743], [1.93049, -1.764962, 23.186779], [3.180846, 4.638533, 0.966493], [3.165069, 0.367476, 23.186649], [4.429781, 6.793686, 0.971813], [4.407208, 2.513329, 23.197133], [4.426235, 2.516299, 0.954107], [4.404485, -1.767041, 23.17827], [5.642309, 4.662036, 0.957047], [5.642241, 0.376432, 23.170571], [6.891587, 6.791249, 0.978452], [6.882424, 2.516631, 23.185182], [0.645934, 0.232578, 5.104092], [5.631909, 1.775072, 3.020362], [1.921196, 2.601929, 5.11843], [0.667443, 1.810129, 2.990749], [3.309493, 4.631031, 5.010856], [1.969018, 3.964371, 3.024045], [3.333502, 0.44223, 5.090372], [3.209995, 6.023025, 2.976793], [4.441762, 2.541903, 5.003847], [3.218836, 1.847751, 2.979196], [5.662121, 4.66281, 5.047423], [4.445122, 3.928158, 3.006459], [6.939038, 6.760825, 5.00748], [5.672491, 6.064108, 3.027731], [1.289287, -1.685507, 15.115257], [6.143154, 0.21333, 17.067719], [4.800988, 3.824777, 15.148127], [3.397626, 3.569869, 17.114255], [7.069617, 2.881088, 15.116829], [5.66379, 2.698844, 17.128662], [3.19358, -0.126744, 15.115749], [1.807335, -0.357896, 17.080014], [6.725864, 5.346357, 15.118281], [4.042121, -1.183317, 17.082432], [2.828998, 2.29295, 15.142398], [7.536617, 4.153252, 17.08698], [5.147855, 1.359921, 15.145659], [3.770336, 1.206476, 17.121242], [2.46916, 4.730239, 11.142757], [6.014531, 0.257945, 13.10641], [4.762946, 3.822503, 11.146844], [3.366807, 3.612357, 13.09698], [7.055682, 2.912168, 11.141798], [5.656127, 2.702939, 13.096201], [3.18203, -0.153368, 11.141619], [1.776643, -0.356408, 13.082901], [6.707889, 5.357355, 11.158554], [5.30248, 5.143278, 13.104715], [2.834712, 2.292432, 11.146678], [1.427137, 2.08668, 13.101281], [5.126165, 1.37834, 11.149841], [3.723416, 1.173966, 13.094619], [2.36398, 4.764618, 7.101705], [7.207015, 6.685045, 9.104521], [4.739332, 3.814292, 7.096155], [3.343055, 3.645754, 9.088165], [0.890564, 0.86268, 7.233703], [5.629453, 2.69154, 9.098664], [4.37005, 6.154492, 7.204518], [1.73907, -0.357112, 9.144464], [6.698006, 5.371055, 7.13141], [5.306826, 5.123207, 9.117891], [2.87372, 2.284121, 7.165317], [1.42543, 2.123884, 9.135992], [5.082693, 1.382222, 7.072187], [3.69314, 1.152647, 9.110702], [1.940115, 1.08561, 4.092278]]}, "relaxed_by_dft_angstrom": {"symbols": ["Co", "Co", "Co", "Co", "Co", "Co", "Co", "Co", "Co", "Co", "Co", "Co", "Co", "Co", "Co", "Co", "Co", "Co", "Co", "Co", "Co", "Co", "Co", "Co", "Co", "Co", "Co", "Co", "Co", "Co", "Co", "Co", "Co", "Co", "Co", "Co", "Co", "Co", "Co", "Co", "Co", "Co", "Co", "Co", "Co", "Co", "Co", "Co", "Co", "Co", "Co", "Co", "Co", "Co", "Co", "Co", "Co", "Co", "Co", "Co", "Co", "Co", "Co", "Co", "Co", "Co", "Co", "Co", "Co", "Co", "Co", "Co", "Co", "Co", "Co", "Co", "Co", "Co", "Co", "Co", "Co", "Co", "Co", "Co", "C"], "cell": [[6.178, 2.140122, 0.0], [1.2356, 6.420366, 0.0], [1.2356, -3.56687, 24.167073]], "positions": [[3.170346, 3.250702, 21.173359], [8.171402, 4.72864, 19.181291], [3.178414, -1.060873, 21.15722], [1.906868, -1.733592, 19.143556], [4.369482, 1.093847, 21.184165], [3.120097, 0.324054, 19.180543], [5.632528, 3.200294, 21.180007], [4.377189, 2.520692, 19.204971], [5.636844, -1.051264, 21.169122], [5.691779, 4.556043, 19.207753], [6.863532, 1.078909, 21.142535], [5.512635, 0.402829, 19.213126], [8.094853, 3.240931, 21.142952], [6.887343, 2.510315, 19.159772], [0.700557, 0.364016, 0.989948], [8.121433, 4.646911, 23.182205], [1.938043, 2.519612, 0.979854], [1.936327, -1.7662, 23.177271], [3.182044, 4.641686, 0.987193], [3.169556, 0.365889, 23.185731], [4.431866, 6.789907, 0.985693], [4.407877, 2.515082, 23.187235], [4.421849, 2.515935, 0.978384], [4.407735, -1.771344, 23.171455], [5.647195, 4.656018, 0.981517], [5.644971, 0.37451, 23.168458], [6.888287, 6.787532, 0.994305], [6.886567, 2.511629, 23.184703], [0.650307, 0.209284, 5.107653], [5.643529, 1.783894, 2.997773], [1.910345, 2.606447, 5.114722], [0.661602, 1.81147, 2.973441], [3.324644, 4.641387, 5.014576], [1.974687, 3.953351, 3.007941], [3.353565, 0.440888, 5.080383], [3.207669, 6.025304, 2.97186], [4.447626, 2.552691, 5.00518], [3.220887, 1.844299, 2.953165], [5.674892, 4.654408, 5.075045], [4.441264, 3.935039, 2.989749], [6.944365, 6.749847, 4.973189], [5.669052, 6.065064, 3.015932], [1.289804, -1.680969, 15.105872], [6.144085, 0.212152, 17.065346], [4.802413, 3.825238, 15.148495], [3.399373, 3.569651, 17.105485], [7.069573, 2.881569, 15.11473], [5.66151, 2.698691, 17.139782], [3.198536, -0.125625, 15.116214], [1.803117, -0.350694, 17.084364], [6.726156, 5.347626, 15.116728], [4.038476, -1.180616, 17.093518], [2.828853, 2.2918, 15.139163], [7.531066, 4.157796, 17.083289], [5.147312, 1.363129, 15.14449], [3.768698, 1.206233, 17.134059], [2.471146, 4.727888, 11.142507], [6.012732, 0.259349, 13.113811], [4.76596, 3.820253, 11.140446], [3.364563, 3.612871, 13.100386], [7.056173, 2.913118, 11.130434], [5.651233, 2.70202, 13.099518], [3.178562, -0.151527, 11.131219], [1.773057, -0.353762, 13.083482], [6.705292, 5.358663, 11.15526], [5.298834, 5.143545, 13.10441], [2.83593, 2.289518, 11.135398], [1.425705, 2.088276, 13.098879], [5.127473, 1.37801, 11.144779], [3.720901, 1.172654, 13.095317], [2.35706, 4.757346, 7.093146], [7.204222, 6.692991, 9.099403], [4.733745, 3.808704, 7.100742], [3.334605, 3.649807, 9.08254], [0.887756, 0.869597, 7.237354], [5.616519, 2.688774, 9.09274], [4.357316, 6.158262, 7.194861], [1.73473, -0.355668, 9.134051], [6.686161, 5.386545, 7.129456], [5.30589, 5.125321, 9.124495], [2.868195, 2.282973, 7.164371], [1.419409, 2.125156, 9.145226], [5.084936, 1.387467, 7.044468], [3.692863, 1.151701, 9.105614], [1.939307, 1.079552, 4.093785]]}}, {"cell": "Σ7(0001) twist boundary with one C", "site": "interstitial, with like sites only 2.38 Å apart, 6 neighbours at 1.86–1.90 Å and the next at 3.01", "energy_from_the_grain_eV": 0.212, "dft_version": "0.2.0", "k_mesh": [5, 5, 2], "energy_eV": -431296.42721947195, "stress_GPa": [[-2.5335, -0.0157, 0.9371], [-0.0157, -2.3968, -0.3275], [0.9371, -0.3275, -4.9643]], "total_site_moment_bohr_magnetons": 157.87, "start_made_by": "relaxation in the learned potential PET-OMat", "start_angstrom": {"symbols": ["Co", "Co", "Co", "Co", "Co", "Co", "Co", "Co", "Co", "Co", "Co", "Co", "Co", "Co", "Co", "Co", "Co", "Co", "Co", "Co", "Co", "Co", "Co", "Co", "Co", "Co", "Co", "Co", "Co", "Co", "Co", "Co", "Co", "Co", "Co", "Co", "Co", "Co", "Co", "Co", "Co", "Co", "Co", "Co", "Co", "Co", "Co", "Co", "Co", "Co", "Co", "Co", "Co", "Co", "Co", "Co", "Co", "Co", "Co", "Co", "Co", "Co", "Co", "Co", "Co", "Co", "Co", "Co", "Co", "Co", "Co", "Co", "Co", "Co", "Co", "Co", "Co", "Co", "Co", "Co", "Co", "Co", "Co", "Co", "C"], "cell": [[6.178, 2.140122, 0.0], [1.2356, 6.420366, 0.0], [1.2356, -3.56687, 24.167073]], "positions": [[3.233002, 3.248289, 21.166619], [8.218046, 4.720112, 19.180922], [3.242444, -1.064589, 21.14958], [1.966379, -1.729192, 19.158239], [4.426214, 1.093521, 21.175461], [3.169953, 0.32166, 19.186365], [5.694682, 3.201279, 21.166795], [4.41536, 2.517695, 19.212195], [5.699948, -1.053494, 21.166106], [5.746344, 4.567202, 19.201626], [6.927364, 1.078235, 21.142695], [5.578058, 0.413256, 19.234336], [8.155137, 3.238409, 21.138322], [6.920759, 2.520831, 19.16259], [0.784836, 0.358484, 0.980257], [8.186212, 4.64359, 23.180169], [2.01762, 2.50189, 0.971107], [2.003225, -1.772822, 23.19231], [3.262785, 4.633988, 0.973887], [3.236986, 0.359959, 23.188772], [4.504095, 6.784205, 0.975426], [4.475482, 2.507742, 23.201762], [4.497586, 2.504008, 0.964402], [4.475651, -1.77484, 23.184762], [5.727474, 4.638219, 0.963622], [5.712327, 0.369041, 23.17719], [6.973013, 6.783607, 0.963713], [6.951198, 2.506735, 23.18779], [0.79083, 0.264341, 4.935663], [5.718129, 1.764898, 3.010107], [1.99124, 2.539773, 4.94557], [0.799205, 1.764321, 3.009202], [3.352209, 4.616043, 5.019053], [2.051857, 3.952064, 3.011124], [3.385178, 0.399676, 4.878918], [3.29182, 6.053484, 2.977098], [4.524949, 2.517263, 5.005109], [3.270491, 1.814175, 2.990187], [5.737203, 4.62885, 5.029063], [4.526052, 3.918083, 3.011043], [7.009566, 6.764828, 5.026334], [5.770817, 6.035684, 2.983206], [1.235545, -1.673927, 15.124599], [6.089491, 0.214632, 17.06411], [4.747445, 3.832718, 15.159762], [3.351706, 3.572018, 17.117966], [7.018491, 2.891912, 15.127235], [5.635103, 2.702885, 17.140836], [3.142813, -0.11509, 15.130266], [1.767246, -0.354063, 17.087819], [6.666859, 5.355567, 15.126603], [3.985097, -1.189278, 17.102003], [2.771995, 2.303116, 15.148434], [7.487367, 4.168136, 17.096787], [5.092874, 1.372896, 15.155456], [3.722175, 1.220264, 17.132745], [2.396875, 4.754759, 11.155615], [5.951736, 0.271659, 13.119719], [4.692999, 3.849286, 11.165517], [3.303799, 3.626803, 13.108301], [6.985507, 2.930508, 11.153754], [5.594146, 2.717546, 13.108326], [3.110778, -0.135462, 11.15009], [1.71519, -0.340938, 13.094882], [6.636783, 5.375575, 11.16443], [5.239541, 5.160065, 13.117377], [2.762804, 2.312807, 11.158801], [1.36244, 2.102687, 13.110417], [5.051931, 1.392945, 11.166946], [3.65862, 1.188234, 13.106405], [2.312543, 4.771565, 7.108299], [7.136876, 6.707559, 9.11923], [4.656323, 3.859616, 7.102384], [3.269372, 3.6778, 9.121092], [0.715229, 0.866962, 7.254783], [5.529404, 2.713232, 9.148424], [4.302322, 6.207033, 7.173272], [1.663643, -0.332342, 9.147461], [6.62727, 5.411378, 7.126688], [5.229517, 5.151163, 9.112434], [2.807098, 2.343681, 7.19591], [1.341863, 2.144181, 9.141819], [5.037847, 1.401492, 7.102167], [3.618799, 1.176958, 9.122513], [2.111185, 1.00677, 6.06146]]}, "relaxed_by_dft_angstrom": {"symbols": ["Co", "Co", "Co", "Co", "Co", "Co", "Co", "Co", "Co", "Co", "Co", "Co", "Co", "Co", "Co", "Co", "Co", "Co", "Co", "Co", "Co", "Co", "Co", "Co", "Co", "Co", "Co", "Co", "Co", "Co", "Co", "Co", "Co", "Co", "Co", "Co", "Co", "Co", "Co", "Co", "Co", "Co", "Co", "Co", "Co", "Co", "Co", "Co", "Co", "Co", "Co", "Co", "Co", "Co", "Co", "Co", "Co", "Co", "Co", "Co", "Co", "Co", "Co", "Co", "Co", "Co", "Co", "Co", "Co", "Co", "Co", "Co", "Co", "Co", "Co", "Co", "Co", "Co", "Co", "Co", "Co", "Co", "Co", "Co", "C"], "cell": [[6.178, 2.140122, 0.0], [1.2356, 6.420366, 0.0], [1.2356, -3.56687, 24.167073]], "positions": [[3.221048, 3.251166, 21.167119], [8.221019, 4.716223, 19.170913], [3.23701, -1.066656, 21.160085], [1.956825, -1.73213, 19.138502], [4.425624, 1.0957, 21.193126], [3.16596, 0.316643, 19.198627], [5.687111, 3.200216, 21.179314], [4.41667, 2.525802, 19.210271], [5.694326, -1.053515, 21.166884], [5.747405, 4.567028, 19.206032], [6.92567, 1.079764, 21.145616], [5.567816, 0.411599, 19.234843], [8.150134, 3.239194, 21.140264], [6.924455, 2.515525, 19.1621], [0.787, 0.356878, 0.98545], [8.189933, 4.638551, 23.178234], [2.012116, 2.496337, 0.978023], [2.006965, -1.777908, 23.18539], [3.257259, 4.629168, 0.982785], [3.239556, 0.356452, 23.182704], [4.499979, 6.781475, 0.981855], [4.479274, 2.506099, 23.196529], [4.498247, 2.501362, 0.974753], [4.480472, -1.777351, 23.181164], [5.725142, 4.637457, 0.976569], [5.714425, 0.366363, 23.167909], [6.966439, 6.78205, 0.976057], [6.957218, 2.498838, 23.183233], [0.802578, 0.237463, 4.941854], [5.727168, 1.76705, 2.993135], [1.977832, 2.543259, 4.947545], [0.800407, 1.759305, 3.002462], [3.352726, 4.607737, 5.01135], [2.060818, 3.933753, 3.002031], [3.409001, 0.406047, 4.871343], [3.292289, 6.046917, 2.982422], [4.530167, 2.525439, 5.01302], [3.275331, 1.805381, 2.968128], [5.734646, 4.627614, 5.046379], [4.53039, 3.914943, 3.010141], [7.015045, 6.753847, 5.009051], [5.778036, 6.027644, 2.976603], [1.236987, -1.666359, 15.108166], [6.097381, 0.214747, 17.065722], [4.752916, 3.833661, 15.157344], [3.358773, 3.570521, 17.099884], [7.022296, 2.893669, 15.119309], [5.633885, 2.704242, 17.150876], [3.153762, -0.113916, 15.124918], [1.766409, -0.341721, 17.090208], [6.671665, 5.35932, 15.124964], [3.983924, -1.18585, 17.109755], [2.775335, 2.303255, 15.138045], [7.485744, 4.174468, 17.089607], [5.095463, 1.376619, 15.151163], [3.728187, 1.218466, 17.147303], [2.401081, 4.753613, 11.146877], [5.95023, 0.275111, 13.12898], [4.699068, 3.84871, 11.15347], [3.301788, 3.630544, 13.113538], [6.988976, 2.931531, 11.145956], [5.587159, 2.718695, 13.113122], [3.108359, -0.130502, 11.146548], [1.711869, -0.335774, 13.100508], [6.635483, 5.37813, 11.153174], [5.236281, 5.162956, 13.120198], [2.766988, 2.311462, 11.150778], [1.359076, 2.106868, 13.111904], [5.055413, 1.395662, 11.154553], [3.655225, 1.190397, 13.113362], [2.310284, 4.772496, 7.108715], [7.136029, 6.714176, 9.118662], [4.645934, 3.857026, 7.118507], [3.256407, 3.671981, 9.129295], [0.693238, 0.893389, 7.26316], [5.520619, 2.715284, 9.156914], [4.287811, 6.198173, 7.17165], [1.663043, -0.331276, 9.142098], [6.625127, 5.426873, 7.120145], [5.22431, 5.162467, 9.130481], [2.823605, 2.347673, 7.197057], [1.335495, 2.144921, 9.164667], [5.042621, 1.405147, 7.084643], [3.619256, 1.178628, 9.130673], [2.113334, 1.011597, 6.065121]]}}], "run_times": ["r²SCAN lattice constants in the DFT code (2 atoms): 114 s on 16 vCPUs (AMD EPYC).", "r²SCAN equation of state in the DFT code (2 atoms): 35 s on 16 vCPUs (AMD EPYC).", "vibrations with the learned potential PET-OMat (96 atoms): 72 s on 16 vCPUs (AMD EPYC).", "search for sites, and vibrations, with the learned potential PET-OMat, 4 runs (80 to 96 atoms): 91 to 267 s each on 16 vCPUs (AMD EPYC, Intel Xeon).", "r²SCAN relaxation, 10 runs (80 to 97 atoms): 153 to 3,533 s each on 60 vCPUs (AMD EPYC, Intel Xeon).", "search for the boundary's structure with the learned potential PET-OMat, 3 runs (80 to 96 atoms): 78 to 117 s each on 16 vCPUs (Intel Xeon).", "r²SCAN relaxation (84 atoms): 2,105 s on 16 vCPUs (Intel Xeon)."]}